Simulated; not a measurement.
{"series": "Added H atoms in amorphous Ga–Zn oxide (Ga:Zn = 5:1)", "what_changes": "the site", "about": "These values are gathered from the members' own records, and the series may have further members that aren't given here. A pair of members is compared in the methods that have both. The methods disagree on it if two put it in opposite orders, each by more than any stated margin, and it's otherwise too close to tell if one is within that margin. Signs are counted likewise. A percentage is null where the mean size is within the margin. Agreement between methods doesn't show that they're right.", "quantities": [{"quantity": "the level (+1/−1) from the conduction edge, in eV", "methods_and_checks": ["Plane-wave PAW DFT, in periodic amorphous cells of about 72 metal atoms that a learned potential quenched and r²SCAN relaxed. r²SCAN found the structures, and the hybrids are single points there. DD-PBE0 has 1/ε∞ of exact exchange, and HISS is a double range-separated hybrid. \"HSE06, relaxed\" is no single point, but has each structure converged again in HSE06. At each charge DFT relaxed starting structures about the site, and for a full shell that stayed there a learned potential proposed more. The lowest form at the site was taken, which needn't be the lowest in the cell. Where hops were searched, it then settled, step by step, into any lower minimum that it reaches with its electrons kept, either over less than 0.2 eV or, if that minimum is no hop away, by a way no higher than its lowest hop. Values are for the settled form unless they say otherwise. H was searched throughout one sphere, of radius 3.5 Å about an O, so its forms lie at different places. At +1 it's a hydroxyl. At −1 it was searched as H⁻ on metal, and separately as a hydroxyl beside two electrons that metals trap within 4.2 Å of the H, and a level takes the lower of those in each method unless it says otherwise. That second search mostly began by drawing two metals together as the O between them made way. It had no learned potential, hops or settling, so how fast its form arises is unknown, and charge 0 wasn't started from it. A formation energy has the Fermi level at the conduction edge, counts O from ½O₂ and H from ½H₂ at rest, and has Kumagai and Oba's correction for a charge's images. A level (q/q′) is the Fermi level at which those charges tie. Levels are counted from the same method's conduction edge in the perfect cell, with its atoms at rest, so a negative one is in the gap and a positive one in the band. A site that has no such form, as one that traps nothing, has no value. From each method's conduction edge, 29 levels lay on average 0.57 eV higher in r²SCAN than in the RPA with G₀W₀'s edge, and 0.40 higher in HSE06 (19 and 14% of G₀W₀'s gap). DD-PBE0's and HISS's differed from the RPA's by 2 and 5% of it (root mean squares), though their gaps are 17% wider. In a larger sample r²SCAN's offset from the RPA was about 60% greater in Ga₂O₃ than in In-rich films, and HSE06's 35% (from seven and eight levels), so both probably understate a fall in levels with Ga. Shallow forms may ionise in a larger cell, and are commonest in films with little Ga. We found no measured thermodynamic level or formation energy of this defect in an amorphous film, so those and their trends with composition are unchecked. r²SCAN and HSE06 make H a shallow donor in crystalline ZnO, In₂O₃ and β-Ga₂O₃, as H or muonium is observed to be, while DD-PBE0 and HISS put its (+1/−1) level 0.3 eV under β-Ga₂O₃'s conduction edge. In dense amorphous InGaZnO₄ each method makes the lowest H⁺ stabler than the lowest H⁻ up to the conduction edge, in all eight cells, and in HSE06 no neutral atom was stable at any of 58 sites, as measured carriers and muons imply. A hydroxyl beside two trapped electrons, which was searched after that check, is stabler than the cell's lowest H⁺ at the edge in one of them in DD-PBE0 and HISS, and in none in r²SCAN or HSE06. With no bar set, H⁻'s filled level there (at the 50 or so sites where it stood out from the valence band) was on average 27% shallower in HSE06 than a measured state that grows with H but may be OH's, and 3 to 6% deeper in HISS and DD-PBE0. Five of hydrogen's harmonic wavenumbers in crystalline ZnO and In₂O₃ were 5.3% from measured ones in r²SCAN (root mean square, with the stretches' anharmonicity taken out), which just misses our bar of 5%. HSE06's gap of amorphous InGaZnO₄ is 21% under measured ones, and DD-PBE0's and HISS's are 8 to 9% over."], "members": [{"member": "cell 1, site 122", "r²SCAN": 0.4, "HSE06": 0.18, "DD-PBE0": -0.36, "HISS": -0.18, "HSE06, relaxed": 0.16}, {"member": "cell 1, site 136", "r²SCAN": 0.59, "HSE06": 0.36, "DD-PBE0": -0.16, "HISS": -0.02, "HSE06, relaxed": 0.34}, {"member": "cell 1, site 151", "r²SCAN": 0.57, "HSE06": 0.33, "DD-PBE0": -0.25, "HISS": -0.14, "HSE06, relaxed": 0.31}, {"member": "cell 1, site 154", "note": "Its trapped form is shallow in r²SCAN.", "r²SCAN": 0.6, "HSE06": 0.4, "DD-PBE0": -0.07, "HISS": 0.09, "HSE06, relaxed": 0.38}, {"member": "cell 2, site 108", "r²SCAN": 0.14, "HSE06": -0.08, "DD-PBE0": -0.58, "HISS": -0.34, "HSE06, relaxed": -0.1}, {"member": "cell 2, site 115", "r²SCAN": 0.52, "HSE06": 0.3, "DD-PBE0": -0.22, "HISS": -0.01, "HSE06, relaxed": 0.28}, {"member": "cell 2, site 131", "r²SCAN": 0.41, "HSE06": 0.19, "DD-PBE0": -0.35, "HISS": -0.14, "HSE06, relaxed": 0.16}, {"member": "cell 2, site 161", "r²SCAN": 0.46, "HSE06": 0.22, "DD-PBE0": -0.33, "HISS": -0.18, "HSE06, relaxed": 0.18}, {"member": "cell 3, site 145", "r²SCAN": 0.36, "HSE06": 0.19, "DD-PBE0": -0.31, "HISS": -0.09, "HSE06, relaxed": 0.17}, {"member": "cell 3, site 147", "r²SCAN": 0.6, "HSE06": 0.4, "DD-PBE0": -0.13, "HISS": 0.09, "HSE06, relaxed": 0.37}, {"member": "cell 3, site 162", "r²SCAN": 0.34, "HSE06": 0.14, "DD-PBE0": -0.43, "HISS": -0.31, "HSE06, relaxed": 0.11}, {"member": "cell 3, site 92", "r²SCAN": 0.4, "HSE06": 0.14, "DD-PBE0": -0.37, "HISS": -0.13, "HSE06, relaxed": 0.11}, {"member": "cell 4, site 130", "r²SCAN": 0.63, "HSE06": 0.44, "DD-PBE0": -0.1, "HISS": 0.07, "HSE06, relaxed": 0.42}, {"member": "cell 4, site 147", "r²SCAN": 0.34, "HSE06": 0.15, "DD-PBE0": -0.33, "HISS": -0.08, "HSE06, relaxed": 0.13}, {"member": "cell 4, site 165", "r²SCAN": 0.51, "HSE06": 0.29, "DD-PBE0": -0.2, "HISS": 0.04, "HSE06, relaxed": 0.27}, {"member": "cell 4, site 169", "note": "Its defect led to a lower form of the cell.", "r²SCAN": 0.26, "HSE06": 0.09, "DD-PBE0": -0.39, "HISS": -0.14, "HSE06, relaxed": 0.06}, {"member": "cell 5, site 133", "r²SCAN": 0.28, "HSE06": 0.05, "DD-PBE0": -0.5, "HISS": -0.37, "HSE06, relaxed": 0.02}, {"member": "cell 5, site 145", "r²SCAN": 0.47, "HSE06": 0.21, "DD-PBE0": -0.34, "HISS": -0.19, "HSE06, relaxed": 0.18}, {"member": "cell 5, site 72", "r²SCAN": 0.41, "HSE06": 0.18, "DD-PBE0": -0.32, "HISS": -0.12, "HSE06, relaxed": 0.17}, {"member": "cell 5, site 85", "r²SCAN": 0.2, "HSE06": 0.0, "DD-PBE0": -0.53, "HISS": -0.31, "HSE06, relaxed": -0.03}, {"member": "cell 6, site 113", "r²SCAN": 0.36, "HSE06": 0.08, "DD-PBE0": -0.47, "HISS": -0.33, "HSE06, relaxed": 0.05}, {"member": "cell 6, site 129", "r²SCAN": 0.51, "HSE06": 0.24, "DD-PBE0": -0.31, "HISS": -0.21, "HSE06, relaxed": 0.21}, {"member": "cell 6, site 141", "r²SCAN": 0.61, "HSE06": 0.4, "DD-PBE0": -0.09, "HISS": 0.14, "HSE06, relaxed": 0.38}, {"member": "cell 6, site 142", "r²SCAN": 0.04, "HSE06": -0.2, "DD-PBE0": -0.74, "HISS": -0.61, "HSE06, relaxed": -0.23}, {"member": "cell 7, site 167", "r²SCAN": 0.5, "HSE06": 0.3, "DD-PBE0": -0.22, "HISS": -0.06, "HSE06, relaxed": 0.27}, {"member": "cell 7, site 171", "r²SCAN": 0.58, "HSE06": 0.38, "DD-PBE0": -0.13, "HISS": 0.09, "HSE06, relaxed": 0.36}, {"member": "cell 7, site 72", "r²SCAN": 0.59, "HSE06": 0.39, "DD-PBE0": -0.14, "HISS": 0.06, "HSE06, relaxed": 0.36}, {"member": "cell 7, site 93", "r²SCAN": 0.22, "HSE06": 0.03, "DD-PBE0": -0.46, "HISS": -0.22, "HSE06, relaxed": 0.0}, {"member": "cell 8, site 132", "r²SCAN": 0.25, "HSE06": 0.02, "DD-PBE0": -0.49, "HISS": -0.3, "HSE06, relaxed": 0.0}, {"member": "cell 8, site 133", "HSE06": 0.2, "DD-PBE0": -0.32, "HISS": -0.1, "HSE06, relaxed": 0.19}, {"member": "cell 8, site 146", "r²SCAN": 0.55, "HSE06": 0.3, "DD-PBE0": -0.28, "HISS": -0.2, "HSE06, relaxed": 0.28}, {"member": "cell 8, site 161", "r²SCAN": 0.46, "HSE06": 0.24, "DD-PBE0": -0.3, "HISS": -0.13, "HSE06, relaxed": 0.22}]}, {"quantity": "the level (+1/−1) from the conduction edge once each charge has made the most downhill of its lowest few hops, if any, in eV", "methods_and_checks": ["Plane-wave PAW DFT, in periodic amorphous cells of about 72 metal atoms that a learned potential quenched and r²SCAN relaxed. r²SCAN found the structures, and the hybrids are single points there. DD-PBE0 has 1/ε∞ of exact exchange, and HISS is a double range-separated hybrid. \"HSE06, relaxed\" is no single point, but has each structure converged again in HSE06. At each charge DFT relaxed starting structures about the site, and for a full shell that stayed there a learned potential proposed more. The lowest form at the site was taken, which needn't be the lowest in the cell. Where hops were searched, it then settled, step by step, into any lower minimum that it reaches with its electrons kept, either over less than 0.2 eV or, if that minimum is no hop away, by a way no higher than its lowest hop. Values are for the settled form unless they say otherwise. H was searched throughout one sphere, of radius 3.5 Å about an O, so its forms lie at different places. At +1 it's a hydroxyl. At −1 it was searched as H⁻ on metal, and separately as a hydroxyl beside two electrons that metals trap within 4.2 Å of the H, and a level takes the lower of those in each method unless it says otherwise. That second search mostly began by drawing two metals together as the O between them made way. It had no learned potential, hops or settling, so how fast its form arises is unknown, and charge 0 wasn't started from it. A formation energy has the Fermi level at the conduction edge, counts O from ½O₂ and H from ½H₂ at rest, and has Kumagai and Oba's correction for a charge's images. A level (q/q′) is the Fermi level at which those charges tie. Levels are counted from the same method's conduction edge in the perfect cell, with its atoms at rest, so a negative one is in the gap and a positive one in the band. A site that has no such form, as one that traps nothing, has no value. From each method's conduction edge, 29 levels lay on average 0.57 eV higher in r²SCAN than in the RPA with G₀W₀'s edge, and 0.40 higher in HSE06 (19 and 14% of G₀W₀'s gap). DD-PBE0's and HISS's differed from the RPA's by 2 and 5% of it (root mean squares), though their gaps are 17% wider. In a larger sample r²SCAN's offset from the RPA was about 60% greater in Ga₂O₃ than in In-rich films, and HSE06's 35% (from seven and eight levels), so both probably understate a fall in levels with Ga. Shallow forms may ionise in a larger cell, and are commonest in films with little Ga. We found no measured thermodynamic level or formation energy of this defect in an amorphous film, so those and their trends with composition are unchecked. r²SCAN and HSE06 make H a shallow donor in crystalline ZnO, In₂O₃ and β-Ga₂O₃, as H or muonium is observed to be, while DD-PBE0 and HISS put its (+1/−1) level 0.3 eV under β-Ga₂O₃'s conduction edge. In dense amorphous InGaZnO₄ each method makes the lowest H⁺ stabler than the lowest H⁻ up to the conduction edge, in all eight cells, and in HSE06 no neutral atom was stable at any of 58 sites, as measured carriers and muons imply. A hydroxyl beside two trapped electrons, which was searched after that check, is stabler than the cell's lowest H⁺ at the edge in one of them in DD-PBE0 and HISS, and in none in r²SCAN or HSE06. With no bar set, H⁻'s filled level there (at the 50 or so sites where it stood out from the valence band) was on average 27% shallower in HSE06 than a measured state that grows with H but may be OH's, and 3 to 6% deeper in HISS and DD-PBE0. Five of hydrogen's harmonic wavenumbers in crystalline ZnO and In₂O₃ were 5.3% from measured ones in r²SCAN (root mean square, with the stretches' anharmonicity taken out), which just misses our bar of 5%. HSE06's gap of amorphous InGaZnO₄ is 21% under measured ones, and DD-PBE0's and HISS's are 8 to 9% over."], "members": [{"member": "cell 1, site 122", "r²SCAN": 0.4, "HSE06": 0.18, "DD-PBE0": -0.36, "HISS": -0.18, "HSE06, relaxed": 0.16}, {"member": "cell 1, site 136", "r²SCAN": 0.59, "HSE06": 0.36, "DD-PBE0": -0.16, "HISS": -0.02, "HSE06, relaxed": 0.34}, {"member": "cell 1, site 151", "r²SCAN": 0.42, "HSE06": 0.19, "DD-PBE0": -0.38, "HISS": -0.28, "HSE06, relaxed": 0.16}, {"member": "cell 1, site 154", "note": "Its trapped form is shallow in r²SCAN.", "r²SCAN": 0.6, "HSE06": 0.4, "DD-PBE0": -0.07, "HISS": 0.09, "HSE06, relaxed": 0.38}, {"member": "cell 2, site 108", "r²SCAN": 0.09, "HSE06": -0.09, "DD-PBE0": -0.58, "HISS": -0.34, "HSE06, relaxed": -0.11}, {"member": "cell 2, site 115", "r²SCAN": 0.52, "HSE06": 0.3, "DD-PBE0": -0.22, "HISS": -0.01, "HSE06, relaxed": 0.28}, {"member": "cell 2, site 131", "r²SCAN": 0.19, "HSE06": -0.05, "DD-PBE0": -0.59, "HISS": -0.43, "HSE06, relaxed": -0.07}, {"member": "cell 2, site 161", "r²SCAN": 0.46, "HSE06": 0.22, "DD-PBE0": -0.33, "HISS": -0.18, "HSE06, relaxed": 0.18}, {"member": "cell 3, site 145", "r²SCAN": 0.36, "HSE06": 0.19, "DD-PBE0": -0.31, "HISS": -0.09, "HSE06, relaxed": 0.17}, {"member": "cell 3, site 147", "r²SCAN": 0.6, "HSE06": 0.4, "DD-PBE0": -0.13, "HISS": 0.09, "HSE06, relaxed": 0.37}, {"member": "cell 3, site 162", "r²SCAN": 0.34, "HSE06": 0.14, "DD-PBE0": -0.43, "HISS": -0.31, "HSE06, relaxed": 0.11}, {"member": "cell 3, site 92", "r²SCAN": 0.4, "HSE06": 0.14, "DD-PBE0": -0.37, "HISS": -0.13, "HSE06, relaxed": 0.11}, {"member": "cell 4, site 130", "r²SCAN": 0.68, "HSE06": 0.49, "DD-PBE0": -0.05, "HISS": 0.07, "HSE06, relaxed": 0.46}, {"member": "cell 4, site 147", "r²SCAN": 0.34, "HSE06": 0.15, "DD-PBE0": -0.33, "HISS": -0.08, "HSE06, relaxed": 0.13}, {"member": "cell 4, site 165", "r²SCAN": 0.51, "HSE06": 0.29, "DD-PBE0": -0.2, "HISS": 0.02, "HSE06, relaxed": 0.27}, {"member": "cell 4, site 169", "note": "Its defect led to a lower form of the cell.", "r²SCAN": 0.26, "HSE06": 0.09, "DD-PBE0": -0.39, "HISS": -0.14, "HSE06, relaxed": 0.06}, {"member": "cell 5, site 133", "r²SCAN": 0.28, "HSE06": 0.05, "DD-PBE0": -0.5, "HISS": -0.37, "HSE06, relaxed": 0.02}, {"member": "cell 5, site 145", "r²SCAN": 0.47, "HSE06": 0.21, "DD-PBE0": -0.34, "HISS": -0.19, "HSE06, relaxed": 0.18}, {"member": "cell 5, site 72", "r²SCAN": 0.41, "HSE06": 0.18, "DD-PBE0": -0.32, "HISS": -0.12, "HSE06, relaxed": 0.17}, {"member": "cell 5, site 85", "r²SCAN": 0.2, "HSE06": 0.0, "DD-PBE0": -0.53, "HISS": -0.31, "HSE06, relaxed": -0.03}, {"member": "cell 6, site 113", "r²SCAN": 0.36, "HSE06": 0.08, "DD-PBE0": -0.47, "HISS": -0.33, "HSE06, relaxed": 0.05}, {"member": "cell 6, site 129", "r²SCAN": 0.51, "HSE06": 0.24, "DD-PBE0": -0.31, "HISS": -0.21, "HSE06, relaxed": 0.21}, {"member": "cell 6, site 141", "r²SCAN": 0.66, "HSE06": 0.44, "DD-PBE0": -0.05, "HISS": 0.19, "HSE06, relaxed": 0.42}, {"member": "cell 6, site 142", "r²SCAN": 0.04, "HSE06": -0.2, "DD-PBE0": -0.74, "HISS": -0.61, "HSE06, relaxed": -0.23}, {"member": "cell 7, site 167", "r²SCAN": 0.5, "HSE06": 0.3, "DD-PBE0": -0.22, "HISS": -0.06, "HSE06, relaxed": 0.27}, {"member": "cell 7, site 171", "r²SCAN": 0.58, "HSE06": 0.38, "DD-PBE0": -0.13, "HISS": 0.09, "HSE06, relaxed": 0.36}, {"member": "cell 7, site 72", "r²SCAN": 0.59, "HSE06": 0.39, "DD-PBE0": -0.14, "HISS": 0.06, "HSE06, relaxed": 0.36}, {"member": "cell 7, site 93", "r²SCAN": 0.22, "HSE06": 0.03, "DD-PBE0": -0.46, "HISS": -0.22, "HSE06, relaxed": 0.0}, {"member": "cell 8, site 132", "r²SCAN": 0.25, "HSE06": 0.02, "DD-PBE0": -0.49, "HISS": -0.3, "HSE06, relaxed": 0.0}, {"member": "cell 8, site 133", "HSE06": 0.2, "DD-PBE0": -0.32, "HISS": -0.1, "HSE06, relaxed": 0.19}, {"member": "cell 8, site 146", "r²SCAN": 0.55, "HSE06": 0.3, "DD-PBE0": -0.28, "HISS": -0.2, "HSE06, relaxed": 0.28}, {"member": "cell 8, site 161", "r²SCAN": 0.46, "HSE06": 0.24, "DD-PBE0": -0.3, "HISS": -0.13, "HSE06, relaxed": 0.22}]}, {"quantity": "the formation energy at charge +1, in eV", "methods_and_checks": ["Plane-wave PAW DFT, in periodic amorphous cells of about 72 metal atoms that a learned potential quenched and r²SCAN relaxed. r²SCAN found the structures, and the hybrids are single points there. DD-PBE0 has 1/ε∞ of exact exchange, and HISS is a double range-separated hybrid. \"HSE06, relaxed\" is no single point, but has each structure converged again in HSE06. At each charge DFT relaxed starting structures about the site, and for a full shell that stayed there a learned potential proposed more. The lowest form at the site was taken, which needn't be the lowest in the cell. Where hops were searched, it then settled, step by step, into any lower minimum that it reaches with its electrons kept, either over less than 0.2 eV or, if that minimum is no hop away, by a way no higher than its lowest hop. Values are for the settled form unless they say otherwise. H was searched throughout one sphere, of radius 3.5 Å about an O, so its forms lie at different places. At +1 it's a hydroxyl. At −1 it was searched as H⁻ on metal, and separately as a hydroxyl beside two electrons that metals trap within 4.2 Å of the H, and a level takes the lower of those in each method unless it says otherwise. That second search mostly began by drawing two metals together as the O between them made way. It had no learned potential, hops or settling, so how fast its form arises is unknown, and charge 0 wasn't started from it. A formation energy has the Fermi level at the conduction edge, counts O from ½O₂ and H from ½H₂ at rest, and has Kumagai and Oba's correction for a charge's images. A level (q/q′) is the Fermi level at which those charges tie. Levels are counted from the same method's conduction edge in the perfect cell, with its atoms at rest, so a negative one is in the gap and a positive one in the band. A site that has no such form, as one that traps nothing, has no value. From each method's conduction edge, 29 levels lay on average 0.57 eV higher in r²SCAN than in the RPA with G₀W₀'s edge, and 0.40 higher in HSE06 (19 and 14% of G₀W₀'s gap). DD-PBE0's and HISS's differed from the RPA's by 2 and 5% of it (root mean squares), though their gaps are 17% wider. In a larger sample r²SCAN's offset from the RPA was about 60% greater in Ga₂O₃ than in In-rich films, and HSE06's 35% (from seven and eight levels), so both probably understate a fall in levels with Ga. Shallow forms may ionise in a larger cell, and are commonest in films with little Ga. We found no measured thermodynamic level or formation energy of this defect in an amorphous film, so those and their trends with composition are unchecked. r²SCAN and HSE06 make H a shallow donor in crystalline ZnO, In₂O₃ and β-Ga₂O₃, as H or muonium is observed to be, while DD-PBE0 and HISS put its (+1/−1) level 0.3 eV under β-Ga₂O₃'s conduction edge. In dense amorphous InGaZnO₄ each method makes the lowest H⁺ stabler than the lowest H⁻ up to the conduction edge, in all eight cells, and in HSE06 no neutral atom was stable at any of 58 sites, as measured carriers and muons imply. A hydroxyl beside two trapped electrons, which was searched after that check, is stabler than the cell's lowest H⁺ at the edge in one of them in DD-PBE0 and HISS, and in none in r²SCAN or HSE06. With no bar set, H⁻'s filled level there (at the 50 or so sites where it stood out from the valence band) was on average 27% shallower in HSE06 than a measured state that grows with H but may be OH's, and 3 to 6% deeper in HISS and DD-PBE0. Five of hydrogen's harmonic wavenumbers in crystalline ZnO and In₂O₃ were 5.3% from measured ones in r²SCAN (root mean square, with the stretches' anharmonicity taken out), which just misses our bar of 5%. HSE06's gap of amorphous InGaZnO₄ is 21% under measured ones, and DD-PBE0's and HISS's are 8 to 9% over."], "members": [{"member": "cell 1, site 122", "note": "Its own metals are Ga3.", "r²SCAN": 0.0, "HSE06": 0.26, "DD-PBE0": 0.79, "HISS": 0.61, "HSE06, relaxed": 0.29}, {"member": "cell 1, site 136", "note": "Its own metals are Ga2.", "r²SCAN": -0.6, "HSE06": -0.36, "DD-PBE0": 0.17, "HISS": 0.03, "HSE06, relaxed": -0.34}, {"member": "cell 1, site 151", "note": "Its own metals are Ga2.", "r²SCAN": -0.28, "HSE06": -0.03, "DD-PBE0": 0.52, "HISS": 0.39, "HSE06, relaxed": -0.01}, {"member": "cell 1, site 154", "note": "Its own metals are GaZn.", "r²SCAN": -0.67, "DD-PBE0": 0.03, "HISS": -0.19, "HSE06, relaxed": -0.42}, {"member": "cell 2, site 108", "note": "Its own metals are Ga2.", "r²SCAN": -0.15, "HSE06": 0.01, "DD-PBE0": 0.49, "HISS": 0.2, "HSE06, relaxed": 0.03}, {"member": "cell 2, site 115", "note": "Its own metals are Ga2.", "r²SCAN": -0.23, "HSE06": -0.02, "DD-PBE0": 0.46, "HISS": 0.18, "HSE06, relaxed": 0.01}, {"member": "cell 2, site 131", "note": "Its own metals are Ga2.", "r²SCAN": 0.08, "HSE06": 0.35, "DD-PBE0": 0.88, "HISS": 0.72, "HSE06, relaxed": 0.37}, {"member": "cell 2, site 161", "note": "Its own metals are Ga2Zn.", "r²SCAN": -0.09, "HSE06": 0.17, "DD-PBE0": 0.7, "HISS": 0.55, "HSE06, relaxed": 0.2}, {"member": "cell 3, site 145", "note": "Its own metals are Ga2.", "r²SCAN": -0.4, "HSE06": -0.19, "DD-PBE0": 0.3, "HISS": 0.06, "HSE06, relaxed": -0.17}, {"member": "cell 3, site 147", "note": "Its own metals are GaZn.", "r²SCAN": -0.13, "HSE06": 0.1, "DD-PBE0": 0.62, "HISS": 0.39, "HSE06, relaxed": 0.14}, {"member": "cell 3, site 162", "note": "Its own metals are Ga2.", "r²SCAN": -0.38, "HSE06": -0.16, "DD-PBE0": 0.37, "HISS": 0.21, "HSE06, relaxed": -0.13}, {"member": "cell 3, site 92", "note": "Its own metals are Ga2.", "r²SCAN": -0.2, "HSE06": 0.05, "DD-PBE0": 0.56, "HISS": 0.33, "HSE06, relaxed": 0.07}, {"member": "cell 4, site 130", "note": "Its own metals are Ga2.", "r²SCAN": -0.34, "HSE06": -0.12, "DD-PBE0": 0.4, "HISS": 0.24, "HSE06, relaxed": -0.1}, {"member": "cell 4, site 147", "note": "Its own metals are Ga2.", "r²SCAN": -0.34, "HSE06": -0.12, "DD-PBE0": 0.4, "HISS": 0.24, "HSE06, relaxed": -0.1}, {"member": "cell 4, site 165", "note": "Its own metals are Ga2.", "r²SCAN": -0.52, "HSE06": -0.26, "DD-PBE0": 0.27, "HISS": 0.19, "HSE06, relaxed": -0.24}, {"member": "cell 4, site 169", "note": "Its own metals are Ga2. Its defect led to a lower form of the cell.", "r²SCAN": -0.09, "HSE06": 0.09, "DD-PBE0": 0.6, "HISS": 0.46, "HSE06, relaxed": 0.12}, {"member": "cell 5, site 133", "note": "Its own metals are Ga2Zn.", "r²SCAN": 0.01, "HSE06": 0.25, "DD-PBE0": 0.78, "HISS": 0.6, "HSE06, relaxed": 0.3}, {"member": "cell 5, site 145", "note": "Its own metals are Ga2.", "r²SCAN": -0.09, "HSE06": 0.18, "DD-PBE0": 0.72, "HISS": 0.53, "HSE06, relaxed": 0.23}, {"member": "cell 5, site 72", "note": "Its own metals are Ga2.", "r²SCAN": -0.22, "HSE06": 0.05, "DD-PBE0": 0.59, "HISS": 0.49, "HSE06, relaxed": 0.07}, {"member": "cell 5, site 85", "note": "Its own metals are Ga2.", "r²SCAN": -0.04, "HSE06": 0.13, "DD-PBE0": 0.59, "HISS": 0.3, "HSE06, relaxed": 0.15}, {"member": "cell 6, site 113", "note": "Its own metals are GaZn2.", "r²SCAN": -0.46, "HSE06": -0.23, "DD-PBE0": 0.29, "HISS": 0.13, "HSE06, relaxed": -0.21}, {"member": "cell 6, site 129", "note": "Its own metals are Ga2.", "r²SCAN": -0.46, "HSE06": -0.14, "DD-PBE0": 0.46, "HISS": 0.46, "HSE06, relaxed": -0.11}, {"member": "cell 6, site 141", "note": "Its own metals are Ga2.", "r²SCAN": -0.17, "HSE06": 0.08, "DD-PBE0": 0.61, "HSE06, relaxed": 0.1}, {"member": "cell 6, site 142", "note": "Its own metals are Ga2Zn.", "r²SCAN": -0.03, "HSE06": 0.26, "DD-PBE0": 0.82, "HISS": 0.68, "HSE06, relaxed": 0.29}, {"member": "cell 7, site 167", "note": "Its own metals are Ga2.", "r²SCAN": -0.25, "HSE06": 0.02, "DD-PBE0": 0.55, "HISS": 0.38, "HSE06, relaxed": 0.05}, {"member": "cell 7, site 171", "note": "Its own metals are Ga2.", "r²SCAN": -0.07, "HSE06": 0.15, "DD-PBE0": 0.63, "HISS": 0.38, "HSE06, relaxed": 0.17}, {"member": "cell 7, site 72", "note": "Its own metals are Ga2.", "r²SCAN": -0.16, "HSE06": 0.01, "DD-PBE0": 0.49, "HISS": 0.21, "HSE06, relaxed": 0.04}, {"member": "cell 7, site 93", "note": "Its own metals are Ga2.", "r²SCAN": -0.21, "HSE06": 0.02, "DD-PBE0": 0.53, "HISS": 0.34, "HSE06, relaxed": 0.04}, {"member": "cell 8, site 132", "note": "Its own metals are Ga2.", "r²SCAN": -0.15, "HSE06": 0.11, "DD-PBE0": 0.63, "HISS": 0.48, "HSE06, relaxed": 0.13}, {"member": "cell 8, site 133", "note": "Its own metals are GaZn.", "r²SCAN": -0.33, "HSE06": -0.06, "DD-PBE0": 0.51, "HISS": 0.38, "HSE06, relaxed": -0.05}, {"member": "cell 8, site 146", "note": "Its own metals are GaZn.", "r²SCAN": -0.14, "HSE06": 0.11, "DD-PBE0": 0.67, "HISS": 0.57, "HSE06, relaxed": 0.13}, {"member": "cell 8, site 161", "note": "Its own metals are GaZn.", "r²SCAN": -0.41, "HSE06": -0.23, "DD-PBE0": 0.29, "HISS": 0.09, "HSE06, relaxed": -0.21}]}, {"quantity": "the formation energy at charge −1, in eV", "methods_and_checks": ["Plane-wave PAW DFT, in periodic amorphous cells of about 72 metal atoms that a learned potential quenched and r²SCAN relaxed. r²SCAN found the structures, and the hybrids are single points there. DD-PBE0 has 1/ε∞ of exact exchange, and HISS is a double range-separated hybrid. \"HSE06, relaxed\" is no single point, but has each structure converged again in HSE06. At each charge DFT relaxed starting structures about the site, and for a full shell that stayed there a learned potential proposed more. The lowest form at the site was taken, which needn't be the lowest in the cell. Where hops were searched, it then settled, step by step, into any lower minimum that it reaches with its electrons kept, either over less than 0.2 eV or, if that minimum is no hop away, by a way no higher than its lowest hop. Values are for the settled form unless they say otherwise. H was searched throughout one sphere, of radius 3.5 Å about an O, so its forms lie at different places. At +1 it's a hydroxyl. At −1 it was searched as H⁻ on metal, and separately as a hydroxyl beside two electrons that metals trap within 4.2 Å of the H, and a level takes the lower of those in each method unless it says otherwise. That second search mostly began by drawing two metals together as the O between them made way. It had no learned potential, hops or settling, so how fast its form arises is unknown, and charge 0 wasn't started from it. A formation energy has the Fermi level at the conduction edge, counts O from ½O₂ and H from ½H₂ at rest, and has Kumagai and Oba's correction for a charge's images. A level (q/q′) is the Fermi level at which those charges tie. Levels are counted from the same method's conduction edge in the perfect cell, with its atoms at rest, so a negative one is in the gap and a positive one in the band. A site that has no such form, as one that traps nothing, has no value. From each method's conduction edge, 29 levels lay on average 0.57 eV higher in r²SCAN than in the RPA with G₀W₀'s edge, and 0.40 higher in HSE06 (19 and 14% of G₀W₀'s gap). DD-PBE0's and HISS's differed from the RPA's by 2 and 5% of it (root mean squares), though their gaps are 17% wider. In a larger sample r²SCAN's offset from the RPA was about 60% greater in Ga₂O₃ than in In-rich films, and HSE06's 35% (from seven and eight levels), so both probably understate a fall in levels with Ga. Shallow forms may ionise in a larger cell, and are commonest in films with little Ga. We found no measured thermodynamic level or formation energy of this defect in an amorphous film, so those and their trends with composition are unchecked. r²SCAN and HSE06 make H a shallow donor in crystalline ZnO, In₂O₃ and β-Ga₂O₃, as H or muonium is observed to be, while DD-PBE0 and HISS put its (+1/−1) level 0.3 eV under β-Ga₂O₃'s conduction edge. In dense amorphous InGaZnO₄ each method makes the lowest H⁺ stabler than the lowest H⁻ up to the conduction edge, in all eight cells, and in HSE06 no neutral atom was stable at any of 58 sites, as measured carriers and muons imply. A hydroxyl beside two trapped electrons, which was searched after that check, is stabler than the cell's lowest H⁺ at the edge in one of them in DD-PBE0 and HISS, and in none in r²SCAN or HSE06. With no bar set, H⁻'s filled level there (at the 50 or so sites where it stood out from the valence band) was on average 27% shallower in HSE06 than a measured state that grows with H but may be OH's, and 3 to 6% deeper in HISS and DD-PBE0. Five of hydrogen's harmonic wavenumbers in crystalline ZnO and In₂O₃ were 5.3% from measured ones in r²SCAN (root mean square, with the stretches' anharmonicity taken out), which just misses our bar of 5%. HSE06's gap of amorphous InGaZnO₄ is 21% under measured ones, and DD-PBE0's and HISS's are 8 to 9% over."], "members": [{"member": "cell 1, site 122", "r²SCAN": 0.79, "HSE06": 0.62, "DD-PBE0": 0.08, "HISS": 0.25, "HSE06, relaxed": 0.6}, {"member": "cell 1, site 136", "r²SCAN": 0.58, "HSE06": 0.36, "DD-PBE0": -0.15, "HISS": 0.0, "HSE06, relaxed": 0.33}, {"member": "cell 1, site 151", "r²SCAN": 0.86, "HSE06": 0.62, "DD-PBE0": 0.03, "HISS": 0.1, "HSE06, relaxed": 0.61}, {"member": "cell 1, site 154", "note": "Its trapped form is shallow in r²SCAN.", "r²SCAN": 0.53, "HSE06": 0.36, "DD-PBE0": -0.11, "HISS": 0.0, "HSE06, relaxed": 0.34}, {"member": "cell 2, site 108", "r²SCAN": 0.13, "HSE06": -0.15, "DD-PBE0": -0.67, "HISS": -0.48, "HSE06, relaxed": -0.17}, {"member": "cell 2, site 115", "r²SCAN": 0.82, "HSE06": 0.59, "DD-PBE0": 0.02, "HISS": 0.16, "HSE06, relaxed": 0.56}, {"member": "cell 2, site 131", "r²SCAN": 0.91, "HSE06": 0.72, "DD-PBE0": 0.19, "HISS": 0.43, "HSE06, relaxed": 0.69}, {"member": "cell 2, site 161", "r²SCAN": 0.83, "HSE06": 0.62, "DD-PBE0": 0.05, "HISS": 0.2, "HSE06, relaxed": 0.56}, {"member": "cell 3, site 145", "r²SCAN": 0.31, "HSE06": 0.18, "DD-PBE0": -0.33, "HISS": -0.12, "HSE06, relaxed": 0.16}, {"member": "cell 3, site 147", "r²SCAN": 1.08, "HSE06": 0.9, "DD-PBE0": 0.36, "HISS": 0.57, "HSE06, relaxed": 0.87}, {"member": "cell 3, site 162", "r²SCAN": 0.29, "HSE06": 0.11, "DD-PBE0": -0.48, "HISS": -0.41, "HSE06, relaxed": 0.09}, {"member": "cell 3, site 92", "r²SCAN": 0.59, "HSE06": 0.32, "DD-PBE0": -0.19, "HISS": 0.07, "HSE06, relaxed": 0.3}, {"member": "cell 4, site 130", "r²SCAN": 0.92, "HSE06": 0.76, "DD-PBE0": 0.21, "HISS": 0.38, "HSE06, relaxed": 0.74}, {"member": "cell 4, site 147", "r²SCAN": 0.35, "HSE06": 0.19, "DD-PBE0": -0.25, "HISS": 0.07, "HSE06, relaxed": 0.16}, {"member": "cell 4, site 165", "r²SCAN": 0.5, "HSE06": 0.32, "DD-PBE0": -0.13, "HISS": 0.27, "HSE06, relaxed": 0.3}, {"member": "cell 4, site 169", "note": "Its defect led to a lower form of the cell.", "r²SCAN": 0.43, "HSE06": 0.27, "DD-PBE0": -0.17, "HISS": 0.17, "HSE06, relaxed": 0.24}, {"member": "cell 5, site 133", "r²SCAN": 0.57, "HSE06": 0.35, "DD-PBE0": -0.22, "HISS": -0.14, "HSE06, relaxed": 0.33}, {"member": "cell 5, site 145", "r²SCAN": 0.85, "HSE06": 0.6, "DD-PBE0": 0.04, "HISS": 0.15, "HSE06, relaxed": 0.59}, {"member": "cell 5, site 72", "r²SCAN": 0.6, "HSE06": 0.42, "DD-PBE0": -0.04, "HISS": 0.25, "HSE06, relaxed": 0.42}, {"member": "cell 5, site 85", "r²SCAN": 0.35, "HSE06": 0.12, "DD-PBE0": -0.46, "HISS": -0.32, "HSE06, relaxed": 0.1}, {"member": "cell 6, site 113", "r²SCAN": 0.26, "HSE06": -0.07, "DD-PBE0": -0.64, "HISS": -0.52, "HSE06, relaxed": -0.1}, {"member": "cell 6, site 129", "r²SCAN": 0.56, "HSE06": 0.33, "DD-PBE0": -0.17, "HISS": 0.04, "HSE06, relaxed": 0.3}, {"member": "cell 6, site 141", "r²SCAN": 1.05, "HSE06": 0.88, "DD-PBE0": 0.42, "HISS": 0.72, "HSE06, relaxed": 0.85}, {"member": "cell 6, site 142", "r²SCAN": 0.05, "HSE06": -0.15, "DD-PBE0": -0.66, "HISS": -0.54, "HSE06, relaxed": -0.17}, {"member": "cell 7, site 167", "r²SCAN": 0.76, "HSE06": 0.62, "DD-PBE0": 0.11, "HISS": 0.25, "HSE06, relaxed": 0.6}, {"member": "cell 7, site 171", "r²SCAN": 1.08, "HSE06": 0.91, "DD-PBE0": 0.37, "HISS": 0.56, "HSE06, relaxed": 0.88}, {"member": "cell 7, site 72", "r²SCAN": 1.01, "HSE06": 0.8, "DD-PBE0": 0.22, "HISS": 0.34, "HSE06, relaxed": 0.75}, {"member": "cell 7, site 93", "r²SCAN": 0.23, "HSE06": 0.08, "DD-PBE0": -0.4, "HISS": -0.09, "HSE06, relaxed": 0.05}, {"member": "cell 8, site 132", "r²SCAN": 0.35, "HSE06": 0.15, "DD-PBE0": -0.34, "HISS": -0.13, "HSE06, relaxed": 0.12}, {"member": "cell 8, site 133", "r²SCAN": 0.58, "HSE06": 0.35, "DD-PBE0": -0.12, "HISS": 0.19, "HSE06, relaxed": 0.32}, {"member": "cell 8, site 146", "r²SCAN": 0.97, "HSE06": 0.71, "DD-PBE0": 0.12, "HISS": 0.18, "HSE06, relaxed": 0.69}, {"member": "cell 8, site 161", "r²SCAN": 0.52, "HSE06": 0.24, "DD-PBE0": -0.31, "HISS": -0.17, "HSE06, relaxed": 0.22}], "agreement": {"margin": 0.05, "all methods": {"on_each_member's_sign": {"agree": 9, "disagree": 17, "too_close_to_tell": 6}, "on_each_pair's_order": {"agree": 369, "disagree": 40, "too_close_to_tell": 87}}, "HSE06 against r²SCAN": {"on_each_member's_sign": {"agree": 29, "disagree": 2, "too_close_to_tell": 1}, "on_each_pair's_order": {"agree": 422, "disagree": 0, "too_close_to_tell": 74}, "mean_difference": -0.206, "mean_absolute_difference_as_percent_of_the_mean_size": 33.4, "mean_absolute_difference_in_changes_between_members_as_percent_of_their_mean_size": 15.5}, "DD-PBE0 against r²SCAN": {"on_each_member's_sign": {"agree": 9, "disagree": 17, "too_close_to_tell": 6}, "on_each_pair's_order": {"agree": 411, "disagree": 12, "too_close_to_tell": 73}, "mean_difference": -0.729, "mean_absolute_difference_as_percent_of_the_mean_size": 118.4, "mean_absolute_difference_in_changes_between_members_as_percent_of_their_mean_size": 27.2}, "HISS against r²SCAN": {"on_each_member's_sign": {"agree": 19, "disagree": 9, "too_close_to_tell": 4}, "on_each_pair's_order": {"agree": 374, "disagree": 38, "too_close_to_tell": 84}, "mean_difference": -0.54, "mean_absolute_difference_as_percent_of_the_mean_size": 87.7, "mean_absolute_difference_in_changes_between_members_as_percent_of_their_mean_size": 52.8}, "HSE06, relaxed against r²SCAN": {"on_each_member's_sign": {"agree": 28, "disagree": 2, "too_close_to_tell": 2}, "on_each_pair's_order": {"agree": 425, "disagree": 0, "too_close_to_tell": 71}, "mean_difference": -0.231, "mean_absolute_difference_as_percent_of_the_mean_size": 37.4, "mean_absolute_difference_in_changes_between_members_as_percent_of_their_mean_size": 15.8}}}, {"quantity": "the level (+1/−1) from the conduction edge with H⁻ alone at −1, in eV", "methods_and_checks": ["Plane-wave PAW DFT, in periodic amorphous cells of about 72 metal atoms that a learned potential quenched and r²SCAN relaxed. r²SCAN found the structures, and the hybrids are single points there. DD-PBE0 has 1/ε∞ of exact exchange, and HISS is a double range-separated hybrid. \"HSE06, relaxed\" is no single point, but has each structure converged again in HSE06. At each charge DFT relaxed starting structures about the site, and for a full shell that stayed there a learned potential proposed more. The lowest form at the site was taken, which needn't be the lowest in the cell. Where hops were searched, it then settled, step by step, into any lower minimum that it reaches with its electrons kept, either over less than 0.2 eV or, if that minimum is no hop away, by a way no higher than its lowest hop. Values are for the settled form unless they say otherwise. H was searched throughout one sphere, of radius 3.5 Å about an O, so its forms lie at different places. At +1 it's a hydroxyl. At −1 it was searched as H⁻ on metal, and separately as a hydroxyl beside two electrons that metals trap within 4.2 Å of the H, and a level takes the lower of those in each method unless it says otherwise. That second search mostly began by drawing two metals together as the O between them made way. It had no learned potential, hops or settling, so how fast its form arises is unknown, and charge 0 wasn't started from it. A formation energy has the Fermi level at the conduction edge, counts O from ½O₂ and H from ½H₂ at rest, and has Kumagai and Oba's correction for a charge's images. A level (q/q′) is the Fermi level at which those charges tie. Levels are counted from the same method's conduction edge in the perfect cell, with its atoms at rest, so a negative one is in the gap and a positive one in the band. A site that has no such form, as one that traps nothing, has no value. From each method's conduction edge, 29 levels lay on average 0.57 eV higher in r²SCAN than in the RPA with G₀W₀'s edge, and 0.40 higher in HSE06 (19 and 14% of G₀W₀'s gap). DD-PBE0's and HISS's differed from the RPA's by 2 and 5% of it (root mean squares), though their gaps are 17% wider. In a larger sample r²SCAN's offset from the RPA was about 60% greater in Ga₂O₃ than in In-rich films, and HSE06's 35% (from seven and eight levels), so both probably understate a fall in levels with Ga. Shallow forms may ionise in a larger cell, and are commonest in films with little Ga. We found no measured thermodynamic level or formation energy of this defect in an amorphous film, so those and their trends with composition are unchecked. r²SCAN and HSE06 make H a shallow donor in crystalline ZnO, In₂O₃ and β-Ga₂O₃, as H or muonium is observed to be, while DD-PBE0 and HISS put its (+1/−1) level 0.3 eV under β-Ga₂O₃'s conduction edge. In dense amorphous InGaZnO₄ each method makes the lowest H⁺ stabler than the lowest H⁻ up to the conduction edge, in all eight cells, and in HSE06 no neutral atom was stable at any of 58 sites, as measured carriers and muons imply. A hydroxyl beside two trapped electrons, which was searched after that check, is stabler than the cell's lowest H⁺ at the edge in one of them in DD-PBE0 and HISS, and in none in r²SCAN or HSE06. With no bar set, H⁻'s filled level there (at the 50 or so sites where it stood out from the valence band) was on average 27% shallower in HSE06 than a measured state that grows with H but may be OH's, and 3 to 6% deeper in HISS and DD-PBE0. Five of hydrogen's harmonic wavenumbers in crystalline ZnO and In₂O₃ were 5.3% from measured ones in r²SCAN (root mean square, with the stretches' anharmonicity taken out), which just misses our bar of 5%. HSE06's gap of amorphous InGaZnO₄ is 21% under measured ones, and DD-PBE0's and HISS's are 8 to 9% over."], "members": [{"member": "cell 1, site 122", "r²SCAN": 0.4, "HSE06": 0.18, "DD-PBE0": -0.36, "HISS": -0.18, "HSE06, relaxed": 0.16}, {"member": "cell 1, site 136", "r²SCAN": 0.99, "HSE06": 0.79, "DD-PBE0": 0.27, "HISS": 0.49, "HSE06, relaxed": 0.76}, {"member": "cell 1, site 151", "r²SCAN": 0.57, "HSE06": 0.33, "DD-PBE0": -0.25, "HISS": -0.14, "HSE06, relaxed": 0.31}, {"member": "cell 1, site 154", "r²SCAN": 0.7, "HSE06": 0.48, "DD-PBE0": -0.06, "HISS": 0.09, "HSE06, relaxed": 0.46}, {"member": "cell 2, site 108", "r²SCAN": 0.23, "HSE06": 0.05, "HISS": -0.23, "HSE06, relaxed": 0.03}, {"member": "cell 2, site 115", "r²SCAN": 0.52, "HSE06": 0.3, "DD-PBE0": -0.22, "HISS": -0.01, "HSE06, relaxed": 0.28}, {"member": "cell 2, site 131", "r²SCAN": 0.42, "HSE06": 0.19, "DD-PBE0": -0.35, "HISS": -0.14, "HSE06, relaxed": 0.16}, {"member": "cell 2, site 161", "r²SCAN": 0.46, "HSE06": 0.23, "DD-PBE0": -0.33, "HISS": -0.18, "HSE06, relaxed": 0.2}, {"member": "cell 3, site 145", "r²SCAN": 0.36, "HSE06": 0.19, "DD-PBE0": -0.31, "HISS": -0.09, "HSE06, relaxed": 0.17}, {"member": "cell 3, site 147", "r²SCAN": 0.6, "HSE06": 0.4, "DD-PBE0": -0.13, "HISS": 0.09, "HSE06, relaxed": 0.37}, {"member": "cell 3, site 162", "r²SCAN": 0.34, "HSE06": 0.14, "DD-PBE0": -0.43, "HISS": -0.31, "HSE06, relaxed": 0.11}, {"member": "cell 3, site 92", "r²SCAN": 0.43, "HSE06": 0.19, "DD-PBE0": -0.33, "HISS": -0.13, "HSE06, relaxed": 0.17}, {"member": "cell 4, site 130", "r²SCAN": 0.63, "HSE06": 0.44, "DD-PBE0": -0.1, "HISS": 0.07, "HSE06, relaxed": 0.42}, {"member": "cell 4, site 147", "r²SCAN": 0.37, "HSE06": 0.18, "DD-PBE0": -0.33, "HISS": -0.08, "HSE06, relaxed": 0.16}, {"member": "cell 4, site 165", "r²SCAN": 0.65, "HSE06": 0.43, "DD-PBE0": -0.1, "HISS": 0.05, "HSE06, relaxed": 0.41}, {"member": "cell 4, site 169", "note": "Its defect led to a lower form of the cell.", "r²SCAN": 0.39, "HSE06": 0.2, "DD-PBE0": -0.33, "HISS": -0.14, "HSE06, relaxed": 0.18}, {"member": "cell 5, site 133", "r²SCAN": 0.28, "HSE06": 0.05, "DD-PBE0": -0.5, "HISS": -0.37, "HSE06, relaxed": 0.02}, {"member": "cell 5, site 145", "r²SCAN": 0.49, "HSE06": 0.26, "DD-PBE0": -0.28, "HISS": -0.09, "HSE06, relaxed": 0.22}, {"member": "cell 5, site 72", "r²SCAN": 0.55, "HSE06": 0.33, "DD-PBE0": -0.21, "HISS": -0.05, "HSE06, relaxed": 0.3}, {"member": "cell 5, site 85", "r²SCAN": 0.2, "HSE06": 0.0, "DD-PBE0": -0.53, "HISS": -0.31, "HSE06, relaxed": -0.03}, {"member": "cell 6, site 113", "r²SCAN": 0.7, "HSE06": 0.5, "DD-PBE0": -0.03, "HISS": 0.15, "HSE06, relaxed": 0.48}, {"member": "cell 6, site 129", "r²SCAN": 0.86, "HSE06": 0.62, "DD-PBE0": 0.04, "HISS": 0.15, "HSE06, relaxed": 0.59}, {"member": "cell 6, site 141", "r²SCAN": 0.61, "HSE06": 0.43, "DD-PBE0": -0.08, "HISS": 0.15, "HSE06, relaxed": 0.4}, {"member": "cell 6, site 142", "r²SCAN": 0.08, "HSE06": -0.17, "DD-PBE0": -0.74, "HISS": -0.61, "HSE06, relaxed": -0.2}, {"member": "cell 7, site 167", "r²SCAN": 0.5, "HSE06": 0.3, "DD-PBE0": -0.22, "HISS": -0.06, "HSE06, relaxed": 0.27}, {"member": "cell 7, site 171", "r²SCAN": 0.58, "HSE06": 0.38, "DD-PBE0": -0.13, "HISS": 0.09, "HSE06, relaxed": 0.36}, {"member": "cell 7, site 72", "r²SCAN": 0.59, "HSE06": 0.39, "DD-PBE0": -0.14, "HISS": 0.06, "HSE06, relaxed": 0.36}, {"member": "cell 7, site 93", "r²SCAN": 0.4, "HSE06": 0.23, "DD-PBE0": -0.28, "HISS": -0.05, "HSE06, relaxed": 0.2}, {"member": "cell 8, site 132", "r²SCAN": 0.32, "HSE06": 0.1, "DD-PBE0": -0.44, "HISS": -0.27, "HSE06, relaxed": 0.08}, {"member": "cell 8, site 133", "r²SCAN": 0.73, "HSE06": 0.52, "DD-PBE0": -0.03, "HISS": 0.15, "HSE06, relaxed": 0.5}, {"member": "cell 8, site 146", "r²SCAN": 0.55, "HSE06": 0.3, "DD-PBE0": -0.28, "HISS": -0.2, "HSE06, relaxed": 0.28}, {"member": "cell 8, site 161", "r²SCAN": 0.46, "HSE06": 0.29, "DD-PBE0": -0.25, "HISS": -0.08, "HSE06, relaxed": 0.27}]}, {"quantity": "the formation energy at charge −1 with H⁻ alone, in eV", "methods_and_checks": ["Plane-wave PAW DFT, in periodic amorphous cells of about 72 metal atoms that a learned potential quenched and r²SCAN relaxed. r²SCAN found the structures, and the hybrids are single points there. DD-PBE0 has 1/ε∞ of exact exchange, and HISS is a double range-separated hybrid. \"HSE06, relaxed\" is no single point, but has each structure converged again in HSE06. At each charge DFT relaxed starting structures about the site, and for a full shell that stayed there a learned potential proposed more. The lowest form at the site was taken, which needn't be the lowest in the cell. Where hops were searched, it then settled, step by step, into any lower minimum that it reaches with its electrons kept, either over less than 0.2 eV or, if that minimum is no hop away, by a way no higher than its lowest hop. Values are for the settled form unless they say otherwise. H was searched throughout one sphere, of radius 3.5 Å about an O, so its forms lie at different places. At +1 it's a hydroxyl. At −1 it was searched as H⁻ on metal, and separately as a hydroxyl beside two electrons that metals trap within 4.2 Å of the H, and a level takes the lower of those in each method unless it says otherwise. That second search mostly began by drawing two metals together as the O between them made way. It had no learned potential, hops or settling, so how fast its form arises is unknown, and charge 0 wasn't started from it. A formation energy has the Fermi level at the conduction edge, counts O from ½O₂ and H from ½H₂ at rest, and has Kumagai and Oba's correction for a charge's images. A level (q/q′) is the Fermi level at which those charges tie. Levels are counted from the same method's conduction edge in the perfect cell, with its atoms at rest, so a negative one is in the gap and a positive one in the band. A site that has no such form, as one that traps nothing, has no value. From each method's conduction edge, 29 levels lay on average 0.57 eV higher in r²SCAN than in the RPA with G₀W₀'s edge, and 0.40 higher in HSE06 (19 and 14% of G₀W₀'s gap). DD-PBE0's and HISS's differed from the RPA's by 2 and 5% of it (root mean squares), though their gaps are 17% wider. In a larger sample r²SCAN's offset from the RPA was about 60% greater in Ga₂O₃ than in In-rich films, and HSE06's 35% (from seven and eight levels), so both probably understate a fall in levels with Ga. Shallow forms may ionise in a larger cell, and are commonest in films with little Ga. We found no measured thermodynamic level or formation energy of this defect in an amorphous film, so those and their trends with composition are unchecked. r²SCAN and HSE06 make H a shallow donor in crystalline ZnO, In₂O₃ and β-Ga₂O₃, as H or muonium is observed to be, while DD-PBE0 and HISS put its (+1/−1) level 0.3 eV under β-Ga₂O₃'s conduction edge. In dense amorphous InGaZnO₄ each method makes the lowest H⁺ stabler than the lowest H⁻ up to the conduction edge, in all eight cells, and in HSE06 no neutral atom was stable at any of 58 sites, as measured carriers and muons imply. A hydroxyl beside two trapped electrons, which was searched after that check, is stabler than the cell's lowest H⁺ at the edge in one of them in DD-PBE0 and HISS, and in none in r²SCAN or HSE06. With no bar set, H⁻'s filled level there (at the 50 or so sites where it stood out from the valence band) was on average 27% shallower in HSE06 than a measured state that grows with H but may be OH's, and 3 to 6% deeper in HISS and DD-PBE0. Five of hydrogen's harmonic wavenumbers in crystalline ZnO and In₂O₃ were 5.3% from measured ones in r²SCAN (root mean square, with the stretches' anharmonicity taken out), which just misses our bar of 5%. HSE06's gap of amorphous InGaZnO₄ is 21% under measured ones, and DD-PBE0's and HISS's are 8 to 9% over."], "members": [{"member": "cell 1, site 122", "note": "Its own metals are Ga.", "r²SCAN": 0.79, "HSE06": 0.62, "DD-PBE0": 0.08, "HISS": 0.25, "HSE06, relaxed": 0.6}, {"member": "cell 1, site 136", "note": "Its own metals are Ga3.", "r²SCAN": 1.38, "HSE06": 1.21, "DD-PBE0": 0.71, "HISS": 1.0, "HSE06, relaxed": 1.18}, {"member": "cell 1, site 151", "note": "Its own metals are Ga.", "r²SCAN": 0.86, "HSE06": 0.62, "DD-PBE0": 0.03, "HISS": 0.1, "HSE06, relaxed": 0.61}, {"member": "cell 1, site 154", "note": "Its own metals are GaZn.", "r²SCAN": 0.72, "HSE06": 0.51, "DD-PBE0": -0.1, "HISS": 0.0, "HSE06, relaxed": 0.49}, {"member": "cell 2, site 108", "note": "Its own metals are Ga2.", "r²SCAN": 0.32, "HSE06": 0.11, "DD-PBE0": -0.41, "HISS": -0.26, "HSE06, relaxed": 0.09}, {"member": "cell 2, site 115", "note": "Its own metals are Ga2.", "r²SCAN": 0.82, "HSE06": 0.59, "DD-PBE0": 0.02, "HISS": 0.16, "HSE06, relaxed": 0.56}, {"member": "cell 2, site 131", "note": "Its own metals are Ga2.", "r²SCAN": 0.92, "HSE06": 0.72, "DD-PBE0": 0.19, "HISS": 0.43, "HSE06, relaxed": 0.7}, {"member": "cell 2, site 161", "note": "Its own metals are Ga2.", "r²SCAN": 0.83, "HSE06": 0.63, "DD-PBE0": 0.05, "HISS": 0.2, "HSE06, relaxed": 0.6}, {"member": "cell 3, site 145", "note": "Its own metals are GaZn.", "r²SCAN": 0.31, "HSE06": 0.18, "DD-PBE0": -0.33, "HISS": -0.12, "HSE06, relaxed": 0.16}, {"member": "cell 3, site 147", "note": "Its own metals are Ga2.", "r²SCAN": 1.08, "HSE06": 0.9, "DD-PBE0": 0.36, "HISS": 0.57, "HSE06, relaxed": 0.87}, {"member": "cell 3, site 162", "note": "Its own metals are Ga.", "r²SCAN": 0.29, "HSE06": 0.11, "DD-PBE0": -0.48, "HISS": -0.41, "HSE06, relaxed": 0.09}, {"member": "cell 3, site 92", "note": "Its own metals are Ga2.", "r²SCAN": 0.66, "HSE06": 0.43, "DD-PBE0": -0.11, "HISS": 0.07, "HSE06, relaxed": 0.41}, {"member": "cell 4, site 130", "note": "Its own metals are Ga.", "r²SCAN": 0.92, "HSE06": 0.76, "DD-PBE0": 0.21, "HISS": 0.38, "HSE06, relaxed": 0.74}, {"member": "cell 4, site 147", "note": "Its own metals are GaZn.", "r²SCAN": 0.39, "HSE06": 0.24, "DD-PBE0": -0.25, "HISS": 0.07, "HSE06, relaxed": 0.22}, {"member": "cell 4, site 165", "note": "Its own metals are GaZn.", "r²SCAN": 0.77, "HSE06": 0.6, "DD-PBE0": 0.07, "HISS": 0.28, "HSE06, relaxed": 0.58}, {"member": "cell 4, site 169", "note": "Its own metals are Ga2. Its defect led to a lower form of the cell.", "r²SCAN": 0.69, "HSE06": 0.5, "DD-PBE0": -0.05, "HISS": 0.17, "HSE06, relaxed": 0.48}, {"member": "cell 5, site 133", "note": "Its own metals are Ga.", "r²SCAN": 0.57, "HSE06": 0.35, "DD-PBE0": -0.22, "HISS": -0.14, "HSE06, relaxed": 0.33}, {"member": "cell 5, site 145", "note": "Its own metals are Ga.", "r²SCAN": 0.9, "HSE06": 0.69, "DD-PBE0": 0.15, "HISS": 0.34, "HSE06, relaxed": 0.68}, {"member": "cell 5, site 72", "note": "Its own metals are Ga.", "r²SCAN": 0.89, "HSE06": 0.71, "DD-PBE0": 0.18, "HISS": 0.4, "HSE06, relaxed": 0.67}, {"member": "cell 5, site 85", "note": "Its own metals are GaZn.", "r²SCAN": 0.35, "HSE06": 0.12, "DD-PBE0": -0.46, "HISS": -0.32, "HSE06, relaxed": 0.1}, {"member": "cell 6, site 113", "note": "Its own metals are Ga.", "r²SCAN": 0.95, "HSE06": 0.78, "DD-PBE0": 0.24, "HISS": 0.43, "HSE06, relaxed": 0.75}, {"member": "cell 6, site 129", "note": "Its own metals are GaZn.", "r²SCAN": 1.26, "HSE06": 1.09, "DD-PBE0": 0.55, "HISS": 0.75, "HSE06, relaxed": 1.06}, {"member": "cell 6, site 141", "note": "Its own metals are GaZn.", "r²SCAN": 1.05, "HSE06": 0.94, "HISS": 0.75, "HSE06, relaxed": 0.91}, {"member": "cell 6, site 142", "note": "Its own metals are GaZn.", "r²SCAN": 0.13, "HSE06": -0.09, "DD-PBE0": -0.66, "HISS": -0.54, "HSE06, relaxed": -0.11}, {"member": "cell 7, site 167", "note": "Its own metals are GaZn.", "r²SCAN": 0.76, "HSE06": 0.62, "DD-PBE0": 0.11, "HISS": 0.25, "HSE06, relaxed": 0.6}, {"member": "cell 7, site 171", "note": "Its own metals are GaZn.", "r²SCAN": 1.08, "HSE06": 0.91, "DD-PBE0": 0.37, "HISS": 0.56, "HSE06, relaxed": 0.88}, {"member": "cell 7, site 72", "note": "Its own metals are Ga.", "r²SCAN": 1.01, "HSE06": 0.8, "DD-PBE0": 0.22, "HISS": 0.34, "HSE06, relaxed": 0.75}, {"member": "cell 7, site 93", "note": "Its own metals are Ga2.", "r²SCAN": 0.59, "HSE06": 0.48, "DD-PBE0": -0.03, "HISS": 0.25}, {"member": "cell 8, site 132", "note": "Its own metals are GaZn.", "r²SCAN": 0.49, "HSE06": 0.31, "DD-PBE0": -0.24, "HISS": -0.07, "HSE06, relaxed": 0.29}, {"member": "cell 8, site 133", "note": "Its own metals are Ga2.", "r²SCAN": 1.13, "HSE06": 0.97, "DD-PBE0": 0.46, "HISS": 0.69, "HSE06, relaxed": 0.94}, {"member": "cell 8, site 146", "note": "Its own metals are GaZn.", "r²SCAN": 0.97, "HSE06": 0.71, "DD-PBE0": 0.12, "HISS": 0.18, "HSE06, relaxed": 0.69}, {"member": "cell 8, site 161", "note": "Its own metals are GaZn.", "r²SCAN": 0.52, "HSE06": 0.34, "DD-PBE0": -0.21, "HISS": -0.08, "HSE06, relaxed": 0.32}]}, {"quantity": "the energy at charge −1 of the hydroxyl beside trapped electrons, over H⁻'s, in eV", "methods_and_checks": ["Plane-wave PAW DFT, in periodic amorphous cells of about 72 metal atoms that a learned potential quenched and r²SCAN relaxed. r²SCAN found the structures, and the hybrids are single points there. DD-PBE0 has 1/ε∞ of exact exchange, and HISS is a double range-separated hybrid. \"HSE06, relaxed\" is no single point, but has each structure converged again in HSE06. At each charge DFT relaxed starting structures about the site, and for a full shell that stayed there a learned potential proposed more. The lowest form at the site was taken, which needn't be the lowest in the cell. Where hops were searched, it then settled, step by step, into any lower minimum that it reaches with its electrons kept, either over less than 0.2 eV or, if that minimum is no hop away, by a way no higher than its lowest hop. Values are for the settled form unless they say otherwise. H was searched throughout one sphere, of radius 3.5 Å about an O, so its forms lie at different places. At +1 it's a hydroxyl. At −1 it was searched as H⁻ on metal, and separately as a hydroxyl beside two electrons that metals trap within 4.2 Å of the H, and a level takes the lower of those in each method unless it says otherwise. That second search mostly began by drawing two metals together as the O between them made way. It had no learned potential, hops or settling, so how fast its form arises is unknown, and charge 0 wasn't started from it. A formation energy has the Fermi level at the conduction edge, counts O from ½O₂ and H from ½H₂ at rest, and has Kumagai and Oba's correction for a charge's images. A level (q/q′) is the Fermi level at which those charges tie. Levels are counted from the same method's conduction edge in the perfect cell, with its atoms at rest, so a negative one is in the gap and a positive one in the band. A site that has no such form, as one that traps nothing, has no value. From each method's conduction edge, 29 levels lay on average 0.57 eV higher in r²SCAN than in the RPA with G₀W₀'s edge, and 0.40 higher in HSE06 (19 and 14% of G₀W₀'s gap). DD-PBE0's and HISS's differed from the RPA's by 2 and 5% of it (root mean squares), though their gaps are 17% wider. In a larger sample r²SCAN's offset from the RPA was about 60% greater in Ga₂O₃ than in In-rich films, and HSE06's 35% (from seven and eight levels), so both probably understate a fall in levels with Ga. Shallow forms may ionise in a larger cell, and are commonest in films with little Ga. We found no measured thermodynamic level or formation energy of this defect in an amorphous film, so those and their trends with composition are unchecked. r²SCAN and HSE06 make H a shallow donor in crystalline ZnO, In₂O₃ and β-Ga₂O₃, as H or muonium is observed to be, while DD-PBE0 and HISS put its (+1/−1) level 0.3 eV under β-Ga₂O₃'s conduction edge. In dense amorphous InGaZnO₄ each method makes the lowest H⁺ stabler than the lowest H⁻ up to the conduction edge, in all eight cells, and in HSE06 no neutral atom was stable at any of 58 sites, as measured carriers and muons imply. A hydroxyl beside two trapped electrons, which was searched after that check, is stabler than the cell's lowest H⁺ at the edge in one of them in DD-PBE0 and HISS, and in none in r²SCAN or HSE06. With no bar set, H⁻'s filled level there (at the 50 or so sites where it stood out from the valence band) was on average 27% shallower in HSE06 than a measured state that grows with H but may be OH's, and 3 to 6% deeper in HISS and DD-PBE0. Five of hydrogen's harmonic wavenumbers in crystalline ZnO and In₂O₃ were 5.3% from measured ones in r²SCAN (root mean square, with the stretches' anharmonicity taken out), which just misses our bar of 5%. HSE06's gap of amorphous InGaZnO₄ is 21% under measured ones, and DD-PBE0's and HISS's are 8 to 9% over."], "members": [{"member": "cell 1, site 122", "r²SCAN": 0.38, "HSE06": 0.36, "DD-PBE0": 0.43, "HISS": 0.54, "HSE06, relaxed": 0.37}, {"member": "cell 1, site 136", "r²SCAN": -0.79, "HSE06": -0.85, "DD-PBE0": -0.86, "HISS": -1.01, "HSE06, relaxed": -0.85}, {"member": "cell 1, site 151", "r²SCAN": 0.18, "HSE06": 0.17, "DD-PBE0": 0.25, "HISS": 0.42, "HSE06, relaxed": 0.16}, {"member": "cell 1, site 154", "note": "Its trapped form is shallow in r²SCAN.", "r²SCAN": -0.19, "HSE06": -0.15, "DD-PBE0": -0.01, "HISS": 0.22, "HSE06, relaxed": -0.15}, {"member": "cell 2, site 108", "r²SCAN": -0.18, "HSE06": -0.26, "DD-PBE0": -0.26, "HISS": -0.22, "HSE06, relaxed": -0.26}, {"member": "cell 2, site 115", "r²SCAN": 0.15, "HSE06": 0.1, "DD-PBE0": 0.13, "HISS": 0.15, "HSE06, relaxed": 0.11}, {"member": "cell 2, site 131", "r²SCAN": -0.01, "HSE06": 0.0, "DD-PBE0": 0.06, "HISS": 0.05, "HSE06, relaxed": 0.0}, {"member": "cell 2, site 161", "r²SCAN": 0.06, "HSE06": -0.01, "DD-PBE0": 0.01, "HISS": 0.03, "HSE06, relaxed": -0.04}, {"member": "cell 3, site 145", "r²SCAN": 0.43, "HSE06": 0.35, "DD-PBE0": 0.39, "HISS": 0.43, "HSE06, relaxed": 0.35}, {"member": "cell 3, site 147", "r²SCAN": 0.11, "HSE06": 0.08, "DD-PBE0": 0.15, "HISS": 0.3, "HSE06, relaxed": 0.09}, {"member": "cell 3, site 162", "r²SCAN": 0.23, "HSE06": 0.16, "DD-PBE0": 0.22, "HISS": 0.32, "HSE06, relaxed": 0.15}, {"member": "cell 3, site 92", "r²SCAN": -0.07, "HSE06": -0.11, "DD-PBE0": -0.07, "HISS": 0.02, "HSE06, relaxed": -0.11}, {"member": "cell 4, site 130", "r²SCAN": 0.09, "HSE06": 0.12, "DD-PBE0": 0.23, "HISS": 0.36, "HSE06, relaxed": 0.12}, {"member": "cell 4, site 147", "r²SCAN": -0.05, "HSE06": -0.06, "DD-PBE0": 0.01, "HISS": 0.1, "HSE06, relaxed": -0.06}, {"member": "cell 4, site 165", "r²SCAN": -0.27, "HSE06": -0.28, "DD-PBE0": -0.2, "HISS": -0.01, "HSE06, relaxed": -0.28}, {"member": "cell 4, site 169", "note": "Its defect led to a lower form of the cell.", "r²SCAN": -0.25, "HSE06": -0.23, "DD-PBE0": -0.12, "HISS": 0.01, "HSE06, relaxed": -0.24}, {"member": "cell 5, site 133", "r²SCAN": 0.18, "HSE06": 0.14, "DD-PBE0": 0.19, "HISS": 0.32, "HSE06, relaxed": 0.12}, {"member": "cell 5, site 145", "r²SCAN": -0.04, "HSE06": -0.1, "DD-PBE0": -0.11, "HISS": -0.2, "HSE06, relaxed": -0.09}, {"member": "cell 5, site 72", "r²SCAN": -0.29, "HSE06": -0.29, "DD-PBE0": -0.22, "HISS": -0.14, "HSE06, relaxed": -0.25}, {"member": "cell 5, site 85", "r²SCAN": 0.15, "HSE06": 0.15, "DD-PBE0": 0.2, "HISS": 0.24, "HSE06, relaxed": 0.16}, {"member": "cell 6, site 113", "r²SCAN": -0.7, "HSE06": -0.85, "DD-PBE0": -0.88, "HISS": -0.95, "HSE06, relaxed": -0.85}, {"member": "cell 6, site 129", "r²SCAN": -0.7, "HSE06": -0.75, "DD-PBE0": -0.72, "HISS": -0.71, "HSE06, relaxed": -0.76}, {"member": "cell 6, site 141", "r²SCAN": 0.01, "HSE06": -0.06, "DD-PBE0": -0.03, "HISS": -0.03, "HSE06, relaxed": -0.06}, {"member": "cell 6, site 142", "r²SCAN": -0.08, "HSE06": -0.06, "DD-PBE0": 0.05, "HISS": 0.24, "HSE06, relaxed": -0.06}, {"member": "cell 7, site 167", "r²SCAN": 0.18, "HSE06": 0.13, "DD-PBE0": 0.18, "HISS": 0.3, "HSE06, relaxed": 0.14}, {"member": "cell 7, site 171", "r²SCAN": 0.05, "HSE06": 0.03, "DD-PBE0": 0.06, "HISS": 0.13, "HSE06, relaxed": 0.03}, {"member": "cell 7, site 72", "r²SCAN": 0.1, "HSE06": 0.13, "DD-PBE0": 0.25, "HISS": 0.47, "HSE06, relaxed": 0.13}, {"member": "cell 7, site 93", "r²SCAN": -0.36, "HSE06": -0.4, "DD-PBE0": -0.37, "HISS": -0.34, "HSE06, relaxed": -0.4}, {"member": "cell 8, site 132", "r²SCAN": -0.14, "HSE06": -0.16, "DD-PBE0": -0.1, "HISS": -0.05, "HSE06, relaxed": -0.17}, {"member": "cell 8, site 133", "r²SCAN": -0.55, "HSE06": -0.62, "DD-PBE0": -0.58, "HISS": -0.5, "HSE06, relaxed": -0.62}, {"member": "cell 8, site 146", "r²SCAN": 0.18, "HSE06": 0.21, "DD-PBE0": 0.28}, {"member": "cell 8, site 161", "r²SCAN": 0.01, "HSE06": -0.1, "DD-PBE0": -0.1, "HISS": -0.09, "HSE06, relaxed": -0.1}]}, {"quantity": "the barrier of the lowest hop found at charge +1 (the proton moves to another O), in eV", "methods_and_checks": ["Plane-wave PAW DFT, in periodic amorphous cells of about 72 metal atoms that a learned potential quenched and r²SCAN relaxed. r²SCAN found the structures, and the hybrids are single points there. DD-PBE0 has 1/ε∞ of exact exchange, and HISS is a double range-separated hybrid. \"HSE06, relaxed\" is no single point, but has each structure converged again in HSE06. At each charge DFT relaxed starting structures about the site, and for a full shell that stayed there a learned potential proposed more. The lowest form at the site was taken, which needn't be the lowest in the cell. Where hops were searched, it then settled, step by step, into any lower minimum that it reaches with its electrons kept, either over less than 0.2 eV or, if that minimum is no hop away, by a way no higher than its lowest hop. Values are for the settled form unless they say otherwise. H was searched throughout one sphere, of radius 3.5 Å about an O, so its forms lie at different places. At +1 it's a hydroxyl. At −1 it was searched as H⁻ on metal, and separately as a hydroxyl beside two electrons that metals trap within 4.2 Å of the H, and a level takes the lower of those in each method unless it says otherwise. That second search mostly began by drawing two metals together as the O between them made way. It had no learned potential, hops or settling, so how fast its form arises is unknown, and charge 0 wasn't started from it. A hop moves an O or H by over 1.5 Å to another site, or changes what an H is bonded to. It keeps any trapped electrons at every minimum and saddle on its way, and in r²SCAN has a barrier back of at least 0.15 eV. Its barrier is r²SCAN's highest saddle over the start, with no zero-point energy or correction for images. Where it has several, those within 0.1 eV of that one were tested too, and some lower ones, as where its prefactor is large. Its rate adds the waiting time over any of them that lengthens the wait by a quarter or more in some method. An untested one may still be the slowest. A rate is along that one way, and counts no time in any minimum but the start. A hop's end may fall further. A single hop may be undone, so these aren't the activation energies of diffusion. A hop is a site's lowest of its sort in r²SCAN, even where the defect would sooner ionise. A site has no value where none of that sort was converged, and may have none where its search suggests a lower one, so those that have one needn't be typical. Nor has it one in a method in which the hop is shallow, with a filled level at its start or a counted saddle over the conduction edge or within 0.3 eV of it. Against the RPA at the same structures, 36 barriers of defects with H were on average 12% lower in r²SCAN, and 7 to 8% in HSE06 and DD-PBE0, while HISS's scattered by 12%. For 24 of bare vacancies, the root mean square difference was 5% in HSE06 and DD-PBE0, 10% in r²SCAN and 14% in HISS. Converged again in cells eight times as large, in r²SCAN at the lower cutoff, 61 barriers moved by 0.10 eV (root mean square; 12% of their mean), and most where the defect rearranges the film widely. Nine more had saddles whose filled level lay over r²SCAN's conduction edge or within 0.3 eV of it, and at least four of those ionised. Even with their electrons kept at the defect, the nine fell by 25% on average (17% in HSE06 at those structures), and two by over 75%. We found no measurement of single hops in a film, or of H⁻'s, so only H⁺'s long-range diffusion was tested. For H⁺ in crystalline In₂O₃, HSE06's diffusivity at 450 °C was 6 times the measured one, within our bar of 30 times, but its activation energy was 44% (0.21 eV) too high, which misses our bar of 25%. In amorphous InGaZnO₄, HSE06's diffusivity (a geometric mean of eight cells) was off from four measured ones by a factor of 12 (from the logarithms' root mean square), within the bar of 30, being about 12 times too low at 100 °C and 19 times too high at 400. Its activation energy was 54% (0.44 eV) over the slope through those four, which misses the bar of 25%, and the other methods' were 46 to 68% over. The search was widened after the first comparison, in which HSE06 had a factor of 14 and 61%. The four are from one study, by way of a later paper's figure, of films rich in H whose ratio we took to be 1:1:1, and don't lie on one line: deuterium's slope up to 200 °C is 0.89 eV, and H's from 300 °C is 1.29. In crystalline ZnO, where we set no bar as measured slopes disagree, HSE06's diffusivity at 300 °C was about 85 times two measured ones, which traps may lower. Models of films' anneals and transistors' drift that were built on like calculations have missed their tests against measurements."], "members": [{"member": "cell 1, site 122", "note": "Its own metals are Ga3.", "r²SCAN": 0.82, "HSE06": 0.84, "DD-PBE0": 0.89, "HISS": 0.98, "HSE06, relaxed": 0.84}, {"member": "cell 1, site 136", "note": "Its own metals are Ga2.", "r²SCAN": 0.9, "HSE06": 0.87, "DD-PBE0": 0.84, "HISS": 0.76}, {"member": "cell 1, site 151", "note": "Its own metals are Ga2.", "r²SCAN": 0.57, "HSE06": 0.63, "DD-PBE0": 0.65, "HISS": 0.67, "HSE06, relaxed": 0.62}, {"member": "cell 1, site 154", "note": "Its own metals are GaZn.", "r²SCAN": 0.87, "HSE06": 0.93, "DD-PBE0": 1.02, "HISS": 1.1, "HSE06, relaxed": 0.93}, {"member": "cell 2, site 108", "note": "Its own metals are Ga2.", "r²SCAN": 0.77, "HSE06": 0.85, "DD-PBE0": 0.88, "HISS": 0.92, "HSE06, relaxed": 0.86}, {"member": "cell 2, site 115", "note": "Its own metals are Ga2.", "r²SCAN": 0.44, "HSE06": 0.46, "DD-PBE0": 0.47, "HISS": 0.5}, {"member": "cell 2, site 131", "note": "Its own metals are Ga2.", "r²SCAN": 0.67, "HSE06": 0.73, "DD-PBE0": 0.79, "HISS": 0.88, "HSE06, relaxed": 0.73}, {"member": "cell 2, site 161", "note": "Its own metals are Ga2Zn.", "r²SCAN": 0.67, "HSE06": 0.71, "DD-PBE0": 0.78, "HISS": 0.88, "HSE06, relaxed": 0.71}, {"member": "cell 3, site 145", "note": "Its own metals are Ga2.", "r²SCAN": 0.58, "HSE06": 0.59, "DD-PBE0": 0.59, "HISS": 0.6, "HSE06, relaxed": 0.59}, {"member": "cell 3, site 147", "note": "Its own metals are GaZn.", "r²SCAN": 0.65, "HSE06": 0.66, "DD-PBE0": 0.66, "HISS": 0.69, "HSE06, relaxed": 0.66}, {"member": "cell 3, site 162", "note": "Its own metals are Ga2.", "r²SCAN": 0.89, "HSE06": 0.93, "DD-PBE0": 0.95, "HISS": 0.98, "HSE06, relaxed": 0.93}, {"member": "cell 3, site 92", "note": "Its own metals are Ga2.", "r²SCAN": 0.75, "HSE06": 0.82, "DD-PBE0": 0.91, "HISS": 1.06, "HSE06, relaxed": 0.82}, {"member": "cell 4, site 130", "note": "Its own metals are Ga2.", "r²SCAN": 0.74, "HSE06": 0.79, "DD-PBE0": 0.84, "HISS": 0.93, "HSE06, relaxed": 0.79}, {"member": "cell 4, site 147", "note": "Its own metals are Ga2.", "r²SCAN": 0.74, "HSE06": 0.79, "DD-PBE0": 0.84, "HISS": 0.93, "HSE06, relaxed": 0.79}, {"member": "cell 4, site 165", "note": "Its own metals are Ga2.", "r²SCAN": 0.94, "HSE06": 0.99, "DD-PBE0": 1.01, "HISS": 0.99, "HSE06, relaxed": 0.99}, {"member": "cell 4, site 169", "note": "Its own metals are Ga2. Its defect led to a lower form of the cell.", "r²SCAN": 0.53, "HSE06": 0.61, "DD-PBE0": 0.65, "HISS": 0.76, "HSE06, relaxed": 0.61}, {"member": "cell 5, site 133", "note": "Its own metals are Ga2Zn.", "r²SCAN": 0.75, "HSE06": 0.83, "DD-PBE0": 0.87, "HISS": 0.96, "HSE06, relaxed": 0.83}, {"member": "cell 5, site 145", "note": "Its own metals are Ga2.", "r²SCAN": 0.98, "HSE06": 1.02, "DD-PBE0": 1.07, "HISS": 1.15, "HSE06, relaxed": 1.03}, {"member": "cell 5, site 72", "note": "Its own metals are Ga2.", "r²SCAN": 0.76, "HSE06": 0.72, "DD-PBE0": 0.7, "HISS": 0.61, "HSE06, relaxed": 0.72}, {"member": "cell 5, site 85", "note": "Its own metals are Ga2.", "r²SCAN": 0.32, "HSE06": 0.33, "DD-PBE0": 0.34, "HISS": 0.38}, {"member": "cell 6, site 113", "note": "Its own metals are GaZn2.", "r²SCAN": 0.95, "HSE06": 0.92, "DD-PBE0": 0.89, "HISS": 0.82, "HSE06, relaxed": 0.93}, {"member": "cell 6, site 129", "note": "Its own metals are Ga2.", "r²SCAN": 0.54, "HSE06": 0.52, "DD-PBE0": 0.47, "HISS": 0.4, "HSE06, relaxed": 0.52}, {"member": "cell 6, site 141", "note": "Its own metals are Ga2.", "r²SCAN": 0.55, "HSE06": 0.56, "DD-PBE0": 0.53, "HISS": 0.47, "HSE06, relaxed": 0.56}, {"member": "cell 6, site 142", "note": "Its own metals are Ga2Zn.", "r²SCAN": 0.53, "HSE06": 0.54, "DD-PBE0": 0.53, "HISS": 0.51, "HSE06, relaxed": 0.54}, {"member": "cell 7, site 167", "note": "Its own metals are Ga2.", "r²SCAN": 0.31, "HSE06": 0.33, "DD-PBE0": 0.38, "HSE06, relaxed": 0.33}, {"member": "cell 7, site 171", "note": "Its own metals are Ga2.", "r²SCAN": 0.67, "HSE06": 0.73, "DD-PBE0": 0.82, "HISS": 0.96, "HSE06, relaxed": 0.74}, {"member": "cell 7, site 72", "note": "Its own metals are Ga2.", "r²SCAN": 0.33, "HSE06": 0.36, "DD-PBE0": 0.38, "HISS": 0.44, "HSE06, relaxed": 0.36}, {"member": "cell 7, site 93", "note": "Its own metals are Ga2.", "r²SCAN": 0.29, "HSE06": 0.3, "DD-PBE0": 0.3, "HISS": 0.27, "HSE06, relaxed": 0.31}, {"member": "cell 8, site 132", "note": "Its own metals are Ga2.", "r²SCAN": 0.54, "HSE06": 0.51, "DD-PBE0": 0.51, "HISS": 0.52}, {"member": "cell 8, site 146", "note": "Its own metals are GaZn.", "r²SCAN": 0.39, "HSE06": 0.37, "DD-PBE0": 0.38, "HISS": 0.33, "HSE06, relaxed": 0.37}, {"member": "cell 8, site 161", "note": "Its own metals are GaZn.", "r²SCAN": 0.64, "HSE06": 0.68, "DD-PBE0": 0.68, "HISS": 0.71, "HSE06, relaxed": 0.69}]}, {"quantity": "the barrier of the lowest hop found at charge −1 (from H on metal to a hydroxyl), in eV", "methods_and_checks": ["Plane-wave PAW DFT, in periodic amorphous cells of about 72 metal atoms that a learned potential quenched and r²SCAN relaxed. r²SCAN found the structures, and the hybrids are single points there. DD-PBE0 has 1/ε∞ of exact exchange, and HISS is a double range-separated hybrid. \"HSE06, relaxed\" is no single point, but has each structure converged again in HSE06. At each charge DFT relaxed starting structures about the site, and for a full shell that stayed there a learned potential proposed more. The lowest form at the site was taken, which needn't be the lowest in the cell. Where hops were searched, it then settled, step by step, into any lower minimum that it reaches with its electrons kept, either over less than 0.2 eV or, if that minimum is no hop away, by a way no higher than its lowest hop. Values are for the settled form unless they say otherwise. H was searched throughout one sphere, of radius 3.5 Å about an O, so its forms lie at different places. At +1 it's a hydroxyl. At −1 it was searched as H⁻ on metal, and separately as a hydroxyl beside two electrons that metals trap within 4.2 Å of the H, and a level takes the lower of those in each method unless it says otherwise. That second search mostly began by drawing two metals together as the O between them made way. It had no learned potential, hops or settling, so how fast its form arises is unknown, and charge 0 wasn't started from it. A hop moves an O or H by over 1.5 Å to another site, or changes what an H is bonded to. It keeps any trapped electrons at every minimum and saddle on its way, and in r²SCAN has a barrier back of at least 0.15 eV. Its barrier is r²SCAN's highest saddle over the start, with no zero-point energy or correction for images. Where it has several, those within 0.1 eV of that one were tested too, and some lower ones, as where its prefactor is large. Its rate adds the waiting time over any of them that lengthens the wait by a quarter or more in some method. An untested one may still be the slowest. A rate is along that one way, and counts no time in any minimum but the start. A hop's end may fall further. A single hop may be undone, so these aren't the activation energies of diffusion. A hop is a site's lowest of its sort in r²SCAN, even where the defect would sooner ionise. A site has no value where none of that sort was converged, and may have none where its search suggests a lower one, so those that have one needn't be typical. Nor has it one in a method in which the hop is shallow, with a filled level at its start or a counted saddle over the conduction edge or within 0.3 eV of it. Against the RPA at the same structures, 36 barriers of defects with H were on average 12% lower in r²SCAN, and 7 to 8% in HSE06 and DD-PBE0, while HISS's scattered by 12%. For 24 of bare vacancies, the root mean square difference was 5% in HSE06 and DD-PBE0, 10% in r²SCAN and 14% in HISS. Converged again in cells eight times as large, in r²SCAN at the lower cutoff, 61 barriers moved by 0.10 eV (root mean square; 12% of their mean), and most where the defect rearranges the film widely. Nine more had saddles whose filled level lay over r²SCAN's conduction edge or within 0.3 eV of it, and at least four of those ionised. Even with their electrons kept at the defect, the nine fell by 25% on average (17% in HSE06 at those structures), and two by over 75%. We found no measurement of single hops in a film, or of H⁻'s, so only H⁺'s long-range diffusion was tested. For H⁺ in crystalline In₂O₃, HSE06's diffusivity at 450 °C was 6 times the measured one, within our bar of 30 times, but its activation energy was 44% (0.21 eV) too high, which misses our bar of 25%. In amorphous InGaZnO₄, HSE06's diffusivity (a geometric mean of eight cells) was off from four measured ones by a factor of 12 (from the logarithms' root mean square), within the bar of 30, being about 12 times too low at 100 °C and 19 times too high at 400. Its activation energy was 54% (0.44 eV) over the slope through those four, which misses the bar of 25%, and the other methods' were 46 to 68% over. The search was widened after the first comparison, in which HSE06 had a factor of 14 and 61%. The four are from one study, by way of a later paper's figure, of films rich in H whose ratio we took to be 1:1:1, and don't lie on one line: deuterium's slope up to 200 °C is 0.89 eV, and H's from 300 °C is 1.29. In crystalline ZnO, where we set no bar as measured slopes disagree, HSE06's diffusivity at 300 °C was about 85 times two measured ones, which traps may lower. Models of films' anneals and transistors' drift that were built on like calculations have missed their tests against measurements."], "members": [{"member": "cell 1, site 122", "note": "Its own metals are Ga.", "r²SCAN": 0.85, "HSE06": 0.83, "DD-PBE0": 0.84, "HISS": 0.82, "HSE06, relaxed": 0.83}, {"member": "cell 1, site 136", "note": "Its own metals are Ga3.", "r²SCAN": 1.34, "HSE06": 1.4, "DD-PBE0": 1.47, "HISS": 1.56, "HSE06, relaxed": 1.41}, {"member": "cell 2, site 108", "note": "Its own metals are Ga2.", "r²SCAN": 1.12, "HSE06": 1.18, "DD-PBE0": 1.25, "HISS": 1.39, "HSE06, relaxed": 1.18}, {"member": "cell 2, site 115", "note": "Its own metals are Ga2.", "r²SCAN": 1.09, "HSE06": 1.13, "DD-PBE0": 1.21, "HISS": 1.35, "HSE06, relaxed": 1.13}, {"member": "cell 2, site 161", "note": "Its own metals are Ga2.", "r²SCAN": 1.06, "HSE06": 1.12, "DD-PBE0": 1.19, "HISS": 1.31, "HSE06, relaxed": 1.12}, {"member": "cell 3, site 145", "note": "Its own metals are GaZn.", "r²SCAN": 1.23, "HSE06": 1.29, "DD-PBE0": 1.37, "HISS": 1.54, "HSE06, relaxed": 1.29}, {"member": "cell 3, site 147", "note": "Its own metals are Ga2.", "r²SCAN": 1.29, "HSE06": 1.31, "DD-PBE0": 1.38, "HISS": 1.56, "HSE06, relaxed": 1.31}, {"member": "cell 3, site 162", "note": "Its own metals are Ga.", "HSE06": 1.14, "DD-PBE0": 1.21, "HISS": 1.34, "HSE06, relaxed": 1.15}, {"member": "cell 3, site 92", "note": "Its own metals are Ga2.", "r²SCAN": 0.66, "HSE06": 0.69, "DD-PBE0": 0.73, "HISS": 0.81, "HSE06, relaxed": 0.69}, {"member": "cell 4, site 147", "note": "Its own metals are GaZn.", "r²SCAN": 1.39, "HSE06": 1.42, "DD-PBE0": 1.46, "HISS": 1.54, "HSE06, relaxed": 1.42}, {"member": "cell 4, site 165", "note": "Its own metals are GaZn.", "r²SCAN": 0.9, "HSE06": 0.96, "DD-PBE0": 1.03, "HISS": 1.15, "HSE06, relaxed": 0.97}, {"member": "cell 4, site 169", "note": "Its own metals are Ga2. Its defect led to a lower form of the cell.", "r²SCAN": 1.72, "HSE06": 1.78, "DD-PBE0": 1.87, "HISS": 2.03, "HSE06, relaxed": 1.78}, {"member": "cell 5, site 133", "note": "Its own metals are Ga.", "r²SCAN": 1.87, "HSE06": 1.88, "DD-PBE0": 1.91, "HISS": 1.96, "HSE06, relaxed": 1.88}, {"member": "cell 5, site 145", "note": "Its own metals are Ga.", "HSE06": 1.53, "DD-PBE0": 1.6, "HISS": 1.68, "HSE06, relaxed": 1.53}, {"member": "cell 5, site 85", "note": "Its own metals are GaZn.", "r²SCAN": 1.09, "HSE06": 1.13, "DD-PBE0": 1.21, "HISS": 1.3, "HSE06, relaxed": 1.13}, {"member": "cell 6, site 113", "note": "Its own metals are Ga.", "HSE06": 2.57, "DD-PBE0": 2.75, "HISS": 3.13, "HSE06, relaxed": 2.56}, {"member": "cell 6, site 129", "note": "Its own metals are GaZn.", "r²SCAN": 1.25, "HSE06": 1.3, "DD-PBE0": 1.36, "HISS": 1.46, "HSE06, relaxed": 1.3}, {"member": "cell 6, site 141", "note": "Its own metals are GaZn.", "r²SCAN": 1.75, "HSE06": 1.82, "DD-PBE0": 1.89, "HISS": 1.97, "HSE06, relaxed": 1.82}, {"member": "cell 6, site 142", "note": "Its own metals are GaZn.", "r²SCAN": 0.82, "HSE06": 0.86, "DD-PBE0": 0.94, "HISS": 1.07, "HSE06, relaxed": 0.86}, {"member": "cell 7, site 167", "note": "Its own metals are GaZn.", "r²SCAN": 1.37, "HSE06": 1.44, "DD-PBE0": 1.52, "HISS": 1.74, "HSE06, relaxed": 1.44}, {"member": "cell 7, site 72", "note": "Its own metals are Ga.", "r²SCAN": 1.47, "HSE06": 1.59, "DD-PBE0": 1.71, "HISS": 1.87, "HSE06, relaxed": 1.6}, {"member": "cell 8, site 132", "note": "Its own metals are GaZn.", "r²SCAN": 1.74, "HSE06": 1.85, "DD-PBE0": 1.94, "HISS": 2.1, "HSE06, relaxed": 1.85}, {"member": "cell 8, site 161", "note": "Its own metals are GaZn.", "r²SCAN": 1.14, "HSE06": 1.17, "DD-PBE0": 1.24, "HISS": 1.39, "HSE06, relaxed": 1.17}], "agreement": {"margin": 0.05, "all methods": {"on_each_member's_sign": {"agree": 23, "disagree": 0}, "on_each_pair's_order": {"agree": 219, "disagree": 3, "too_close_to_tell": 31}}, "DD-PBE0 against HSE06": {"on_each_member's_sign": {"agree": 23, "disagree": 0}, "on_each_pair's_order": {"agree": 227, "disagree": 0, "too_close_to_tell": 26}, "mean_difference": 0.0735, "mean_absolute_difference_as_percent_of_the_mean_size": 5.4, "mean_absolute_difference_in_changes_between_members_as_percent_of_their_mean_size": 6.7}, "HISS against HSE06": {"on_each_member's_sign": {"agree": 23, "disagree": 0}, "on_each_pair's_order": {"agree": 221, "disagree": 2, "too_close_to_tell": 30}, "mean_difference": 0.203, "mean_absolute_difference_as_percent_of_the_mean_size": 15.0, "mean_absolute_difference_in_changes_between_members_as_percent_of_their_mean_size": 22.4}, "HSE06, relaxed against HSE06": {"on_each_member's_sign": {"agree": 23, "disagree": 0}, "on_each_pair's_order": {"agree": 229, "disagree": 0, "too_close_to_tell": 24}, "mean_difference": 0.0013, "mean_absolute_difference_as_percent_of_the_mean_size": 0.2, "mean_absolute_difference_in_changes_between_members_as_percent_of_their_mean_size": 0.8}, "r²SCAN against HSE06": {"on_each_member's_sign": {"agree": 20, "disagree": 0}, "on_each_pair's_order": {"agree": 168, "disagree": 0, "too_close_to_tell": 22}, "mean_difference": -0.05, "mean_absolute_difference_as_percent_of_the_mean_size": 4.0, "mean_absolute_difference_in_changes_between_members_as_percent_of_their_mean_size": 8.5}}}, {"quantity": "the barrier of the lowest hop found at charge −1 (H moves among the metals), in eV", "methods_and_checks": ["Plane-wave PAW DFT, in periodic amorphous cells of about 72 metal atoms that a learned potential quenched and r²SCAN relaxed. r²SCAN found the structures, and the hybrids are single points there. DD-PBE0 has 1/ε∞ of exact exchange, and HISS is a double range-separated hybrid. \"HSE06, relaxed\" is no single point, but has each structure converged again in HSE06. At each charge DFT relaxed starting structures about the site, and for a full shell that stayed there a learned potential proposed more. The lowest form at the site was taken, which needn't be the lowest in the cell. Where hops were searched, it then settled, step by step, into any lower minimum that it reaches with its electrons kept, either over less than 0.2 eV or, if that minimum is no hop away, by a way no higher than its lowest hop. Values are for the settled form unless they say otherwise. H was searched throughout one sphere, of radius 3.5 Å about an O, so its forms lie at different places. At +1 it's a hydroxyl. At −1 it was searched as H⁻ on metal, and separately as a hydroxyl beside two electrons that metals trap within 4.2 Å of the H, and a level takes the lower of those in each method unless it says otherwise. That second search mostly began by drawing two metals together as the O between them made way. It had no learned potential, hops or settling, so how fast its form arises is unknown, and charge 0 wasn't started from it. A hop moves an O or H by over 1.5 Å to another site, or changes what an H is bonded to. It keeps any trapped electrons at every minimum and saddle on its way, and in r²SCAN has a barrier back of at least 0.15 eV. Its barrier is r²SCAN's highest saddle over the start, with no zero-point energy or correction for images. Where it has several, those within 0.1 eV of that one were tested too, and some lower ones, as where its prefactor is large. Its rate adds the waiting time over any of them that lengthens the wait by a quarter or more in some method. An untested one may still be the slowest. A rate is along that one way, and counts no time in any minimum but the start. A hop's end may fall further. A single hop may be undone, so these aren't the activation energies of diffusion. A hop is a site's lowest of its sort in r²SCAN, even where the defect would sooner ionise. A site has no value where none of that sort was converged, and may have none where its search suggests a lower one, so those that have one needn't be typical. Nor has it one in a method in which the hop is shallow, with a filled level at its start or a counted saddle over the conduction edge or within 0.3 eV of it. Against the RPA at the same structures, 36 barriers of defects with H were on average 12% lower in r²SCAN, and 7 to 8% in HSE06 and DD-PBE0, while HISS's scattered by 12%. For 24 of bare vacancies, the root mean square difference was 5% in HSE06 and DD-PBE0, 10% in r²SCAN and 14% in HISS. Converged again in cells eight times as large, in r²SCAN at the lower cutoff, 61 barriers moved by 0.10 eV (root mean square; 12% of their mean), and most where the defect rearranges the film widely. Nine more had saddles whose filled level lay over r²SCAN's conduction edge or within 0.3 eV of it, and at least four of those ionised. Even with their electrons kept at the defect, the nine fell by 25% on average (17% in HSE06 at those structures), and two by over 75%. We found no measurement of single hops in a film, or of H⁻'s, so only H⁺'s long-range diffusion was tested. For H⁺ in crystalline In₂O₃, HSE06's diffusivity at 450 °C was 6 times the measured one, within our bar of 30 times, but its activation energy was 44% (0.21 eV) too high, which misses our bar of 25%. In amorphous InGaZnO₄, HSE06's diffusivity (a geometric mean of eight cells) was off from four measured ones by a factor of 12 (from the logarithms' root mean square), within the bar of 30, being about 12 times too low at 100 °C and 19 times too high at 400. Its activation energy was 54% (0.44 eV) over the slope through those four, which misses the bar of 25%, and the other methods' were 46 to 68% over. The search was widened after the first comparison, in which HSE06 had a factor of 14 and 61%. The four are from one study, by way of a later paper's figure, of films rich in H whose ratio we took to be 1:1:1, and don't lie on one line: deuterium's slope up to 200 °C is 0.89 eV, and H's from 300 °C is 1.29. In crystalline ZnO, where we set no bar as measured slopes disagree, HSE06's diffusivity at 300 °C was about 85 times two measured ones, which traps may lower. Models of films' anneals and transistors' drift that were built on like calculations have missed their tests against measurements."], "members": [{"member": "cell 1, site 122", "note": "Its own metals are Ga.", "r²SCAN": 1.35, "HSE06": 1.34, "DD-PBE0": 1.38, "HISS": 1.42, "HSE06, relaxed": 1.34}, {"member": "cell 1, site 136", "note": "Its own metals are Ga3.", "r²SCAN": 0.84, "HSE06": 0.8, "DD-PBE0": 0.74, "HISS": 0.61, "HSE06, relaxed": 0.8}, {"member": "cell 1, site 151", "note": "Its own metals are Ga.", "r²SCAN": 0.52, "HSE06": 0.57, "DD-PBE0": 0.62, "HISS": 0.71, "HSE06, relaxed": 0.57}, {"member": "cell 1, site 154", "note": "Its own metals are GaZn.", "r²SCAN": 0.68, "HSE06": 0.73, "DD-PBE0": 0.8, "HISS": 0.87, "HSE06, relaxed": 0.73}, {"member": "cell 2, site 108", "note": "Its own metals are Ga2.", "r²SCAN": 0.43, "HSE06": 0.47, "DD-PBE0": 0.5, "HISS": 0.57, "HSE06, relaxed": 0.47}, {"member": "cell 2, site 115", "note": "Its own metals are Ga2.", "r²SCAN": 0.35, "HSE06": 0.27, "DD-PBE0": 0.23, "HISS": 0.17, "HSE06, relaxed": 0.28}, {"member": "cell 2, site 131", "note": "Its own metals are Ga2.", "r²SCAN": 0.59, "HSE06": 0.56, "DD-PBE0": 0.52, "HISS": 0.49, "HSE06, relaxed": 0.56}, {"member": "cell 2, site 161", "note": "Its own metals are Ga2.", "r²SCAN": 0.5, "HSE06": 0.51, "DD-PBE0": 0.5, "HSE06, relaxed": 0.51}, {"member": "cell 3, site 145", "note": "Its own metals are GaZn.", "r²SCAN": 1.15, "HSE06": 1.09, "DD-PBE0": 1.05, "HISS": 1.03, "HSE06, relaxed": 1.09}, {"member": "cell 3, site 147", "note": "Its own metals are Ga2.", "r²SCAN": 0.47, "HSE06": 0.48, "DD-PBE0": 0.49, "HISS": 0.49, "HSE06, relaxed": 0.49}, {"member": "cell 3, site 162", "note": "Its own metals are Ga.", "r²SCAN": 1.18, "HSE06": 1.26, "DD-PBE0": 1.35, "HISS": 1.52, "HSE06, relaxed": 1.26}, {"member": "cell 3, site 92", "note": "Its own metals are Ga2.", "r²SCAN": 0.97, "HSE06": 0.96, "DD-PBE0": 0.95, "HISS": 0.99, "HSE06, relaxed": 0.97}, {"member": "cell 4, site 130", "note": "Its own metals are Ga.", "r²SCAN": 0.81, "HSE06": 0.82, "DD-PBE0": 0.86, "HISS": 0.92, "HSE06, relaxed": 0.82}, {"member": "cell 4, site 147", "note": "Its own metals are GaZn.", "r²SCAN": 1.02, "HSE06": 1.03, "DD-PBE0": 1.0, "HISS": 0.95, "HSE06, relaxed": 1.03}, {"member": "cell 4, site 165", "note": "Its own metals are GaZn.", "r²SCAN": 0.55, "HSE06": 0.51, "DD-PBE0": 0.49, "HISS": 0.46, "HSE06, relaxed": 0.51}, {"member": "cell 4, site 169", "note": "Its own metals are Ga2. Its defect led to a lower form of the cell.", "r²SCAN": 1.22, "HSE06": 1.28, "DD-PBE0": 1.31, "HISS": 1.35, "HSE06, relaxed": 1.28}, {"member": "cell 5, site 133", "note": "Its own metals are Ga.", "r²SCAN": 1.07, "HSE06": 1.07, "DD-PBE0": 1.07, "HISS": 1.19, "HSE06, relaxed": 1.06}, {"member": "cell 5, site 145", "note": "Its own metals are Ga.", "r²SCAN": 1.06, "HSE06": 1.03, "DD-PBE0": 1.01, "HISS": 0.98, "HSE06, relaxed": 1.03}, {"member": "cell 5, site 72", "note": "Its own metals are Ga.", "r²SCAN": 0.8, "HSE06": 0.82, "DD-PBE0": 0.84, "HISS": 0.88, "HSE06, relaxed": 0.84}, {"member": "cell 5, site 85", "note": "Its own metals are GaZn.", "r²SCAN": 0.61, "HSE06": 0.67, "DD-PBE0": 0.71, "HISS": 0.74, "HSE06, relaxed": 0.68}, {"member": "cell 6, site 113", "note": "Its own metals are Ga.", "r²SCAN": 0.38, "HSE06": 0.4, "DD-PBE0": 0.43, "HISS": 0.51, "HSE06, relaxed": 0.4}, {"member": "cell 6, site 129", "note": "Its own metals are GaZn.", "r²SCAN": 0.31, "HSE06": 0.28, "DD-PBE0": 0.3, "HISS": 0.38, "HSE06, relaxed": 0.28}, {"member": "cell 6, site 141", "note": "Its own metals are GaZn.", "r²SCAN": 0.65, "HSE06": 0.62, "DD-PBE0": 0.61, "HISS": 0.57, "HSE06, relaxed": 0.63}, {"member": "cell 6, site 142", "note": "Its own metals are GaZn.", "r²SCAN": 1.34, "HSE06": 1.34, "DD-PBE0": 1.37, "HISS": 1.44, "HSE06, relaxed": 1.34}, {"member": "cell 7, site 167", "note": "Its own metals are GaZn.", "r²SCAN": 0.87, "HSE06": 0.78, "DD-PBE0": 0.74, "HISS": 0.78}, {"member": "cell 7, site 72", "note": "Its own metals are Ga.", "r²SCAN": 0.43, "HSE06": 0.43, "DD-PBE0": 0.47, "HISS": 0.52}, {"member": "cell 7, site 93", "note": "Its own metals are Ga2.", "r²SCAN": 1.19, "HSE06": 1.15, "DD-PBE0": 1.14, "HISS": 1.12, "HSE06, relaxed": 1.16}, {"member": "cell 8, site 132", "note": "Its own metals are GaZn.", "r²SCAN": 1.08, "HSE06": 1.12, "DD-PBE0": 1.13, "HISS": 1.15, "HSE06, relaxed": 1.12}, {"member": "cell 8, site 133", "note": "Its own metals are Ga2.", "r²SCAN": 0.38, "HSE06": 0.36, "DD-PBE0": 0.34, "HISS": 0.31, "HSE06, relaxed": 0.36}, {"member": "cell 8, site 146", "note": "Its own metals are GaZn.", "r²SCAN": 1.17, "HSE06": 1.23, "DD-PBE0": 1.28, "HISS": 1.41, "HSE06, relaxed": 1.23}, {"member": "cell 8, site 161", "note": "Its own metals are GaZn.", "r²SCAN": 1.04, "HSE06": 0.98, "DD-PBE0": 0.93, "HISS": 0.84, "HSE06, relaxed": 0.98}]}]}